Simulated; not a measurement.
{"material": "MoN on β-Ga₂O₃(001)", "family": "contacts to zinc oxide and gallium oxide", "design": {"semiconductor": "beta-Ga2O3", "face": "(001)", "contact": "MoN"}, "name": "MoN on β-Ga₂O₃(001)", "semiconductor": "beta-Ga2O3", "semiconductor_face": "(001)", "contact": "MoN", "contact_structure": "rock salt", "contact_space_group": "Fm-3m", "spin": "none, so any magnetic order is left out", "terminating_element": null, "segregated_element": null, "method": "Periodic cells of alternating semiconductor and contact, each with two interfaces and its own orientation of the contact, which takes the strain. The learned potential PET-MAD chose each cell's endings and arrangement. The DFT code then relaxed all but the semiconductor's middle in r²SCAN (PAW, 480 eV). A barrier joins r²SCAN's Fermi level to the bulk's HSE06 band edges through the electrostatic potential in that middle. It and the interface energy are means of the cell's two interfaces. The interface energy is against the bulk semiconductor and a bulk supercell of the strained contact that is free to distort, at the chemical potentials given, which are in the middle of any range that is left free, and against the pure element for any added atoms. That supercell has the area in which the cell was searched, and is at least 8 Å thick. The interface energy with no reservoir has each cell at the potentials that favour it least, of those that the two crystals allow. A relaxation has settled once its forces are under 0.12 eV/Å and the next step promises under 0.03 eV, or once they are under 0.35 eV/Å and two steps have gained under 0.03 eV.", "check_against_measurements": {"summary": "This method failed its comparison with measurements on such contacts. Against published electron barriers of 28 contacts on ZnO and β-Ga₂O₃, it was 0.57 eV off (root mean square), and 0.28 eV too low on average. The difference between two contacts was 0.75 eV off, which is worse than the 0.25 eV of predicting none, as it makes barriers vary with the metal far more than measured ones do. Compounds and interface energies are unchecked. That comparison came before the search was made to favour stoichiometric faces, and a rerun of most of its cases was still worse than predicting none. The calculated gaps of ZnO and β-Ga₂O₃ are only 2.50 and 4.19 eV, against a measured 3.35 (as quoted in Allen's thesis, University of Canterbury, 2008) and 4.88 (as quoted by Mock et al., Physical Review B 96, 245205, 2017), so hole barriers are probably too low. So these values are this method's, and aren't known to be a real contact's.", "properties": {}}, "notes": ["every interface is clean and at 0 K; the search lets the outer 3 to 4 Å of each crystal mix, which for a reactive metal can take up most or all of the contact, as that may be only 11 Å thick", "the search is short and can miss the lowest arrangement, and the barriers have no image lowering or band bending", "the k-mesh is shifted to leave out the zone's centre, so states at a band's very edge aren't sampled; a negative barrier means that the Fermi level lies in the band, and its size is rough", "in choosing the cells, any more or less O than a stoichiometric face has was priced at whichever end of the semiconductor's range of chemical potentials favours it least"], "caution": "Some of these results are doubtful; see the notes after them.", "electron_barrier_eV": 0.46, "hole_barrier_eV": 3.72, "hse06_band_gap_eV": 4.19, "interface_energy_J_per_m2": 1.0, "interface_energy_with_no_reservoir_J_per_m2": 1.11, "values_are": "means over the cells", "cells_without_a_result": 0, "barrier_standard_error_eV": 0.17, "barrier_standard_error_is": "from the difference between a cell's two interfaces", "chemical_potentials_against_the_elements_eV": {"Ga": -2.61, "O": -1.74, "Mo": -0.08, "N": -0.08}, "cells": [{"contact_face": "(100)", "contact_strains_percent": [3.4, -3.7], "area_angstrom2": 74.5, "formula": "Ga64Mo52N56O96", "electron_barrier_eV": 0.27, "hole_barrier_eV": 3.91, "interface_energy_J_per_m2": 1.32, "rough_electron_barriers_at_the_semiconductors_upper_and_lower_faces_from_the_field_in_its_middle_eV": [0.74, -0.19], "k_mesh": [4, 2, 1], "largest_force_eV_per_angstrom": 0.205, "relaxation_settled": false, "thickest_mixed_layer_angstrom": 0.0, "contact_atoms": 108, "contact_atoms_over_3.6_angstrom_from_the_semiconductors": 75, "structure_from_the_learned_potential": {"lattice_angstrom": [[-1.519, 6.128, 0.0], [-12.153, 0.0, 0.0], [-0.063, -0.11, 38.108]], "species": ["N", "N", "N", "N", "N", "N", "Mo", "N", "Mo", "N", "Mo", "Mo", "Mo", "Mo", "Mo", "Mo", "N", "N", "Mo", "Mo", "N", "Mo", "N", "Mo", "Mo", "N", "N", "N", "N", "Mo", "Ga", "O", "O", "O", "O", "O", "Ga", "Ga", "O", "O", "O", "Ga", "Ga", "Ga", "Ga", "Ga", "O", "O", "O", "O", "O", "O", "O", "O", "Ga", "Ga", "Ga", "Ga", "O", "O", "O", "O", "Ga", "Ga", "Ga", "Ga", "O", "O", "O", "O", "O", "O", "O", "O", "Ga", "Ga", "Ga", "Ga", "O", "O", "O", "O", "Ga", "Ga", "Ga", "Ga", "O", "O", "O", "O", "O", "O", "O", "O", "Ga", "Ga", "Ga", "Ga", "O", "O", "O", "O", "Ga", "Ga", "Ga", "Ga", "O", "O", "O", "O", "O", "O", "O", "O", "Ga", "Ga", "Ga", "Ga", "O", "O", "O", "O", "Ga", "Ga", "Ga", "Ga", "O", "O", "O", "O", "O", "O", "O", "O", "Ga", "Ga", "Ga", "Ga", "O", "O", "O", "O", "Ga", "Ga", "Ga", "Ga", "O", "O", "O", "O", "O", "O", "O", "O", "Ga", "Ga", "Ga", "Ga", "O", "O", "O", "O", "Ga", "Ga", "Ga", "Ga", "O", "O", "O", "O", "O", "O", "O", "O", "Ga", "Ga", "Ga", "Ga", "O", "O", "O", "O", "Ga", "Ga", "Ga", "Ga", "O", "O", "O", "O", "N", "N", "N", "N", "Mo", "Mo", "Mo", "Mo", "N", "N", "N", "N", "Mo", "Mo", "Mo", "Mo", "Mo", "N", "N", "Mo", "Mo", "Mo", "Mo", "Mo", "N", "N", "N", "N", "N", "N", "Mo", "Mo", "Mo", "Mo", "Mo", "Mo", "Mo", "Mo", "N", "N", "N", "N", "N", "N", "N", "N", "Mo", "Mo", "Mo", "Mo", "Mo", "Mo", "Mo", "Mo", "N", "N", "N", "N", "N", "N", "N", "N", "Mo", "Mo", "Mo", "Mo", "Mo", "Mo", "Mo", "Mo", "N", "N", "N", "N", "N", "N", "N", "N"], "cartesian_positions_angstrom": [[-6.471, 5.963, -14.883], [-8.602, 2.456, -14.885], [-9.099, 5.311, -14.643], [-12.172, 4.856, -14.818], [-5.47, 2.815, -14.632], [-2.806, 3.728, -14.736], [-2.031, 5.601, -14.693], [-11.253, 1.782, -14.624], [-3.779, 1.434, -14.627], [-1.751, 1.164, -14.544], [-6.867, 1.29, -14.632], [-9.461, 0.528, -14.625], [-7.318, 4.081, -14.587], [-4.65, 4.722, -14.522], [-10.487, 3.683, -14.292], [-0.864, 2.966, -14.236], [-0.089, 0.05, -12.744], [-6.35, 0.928, -12.719], [-6.26, 5.724, -12.684], [-2.075, 0.188, -12.646], [-3.677, 1.428, -12.617], [-9.25, 5.462, -12.59], [-9.323, 0.987, -12.642], [-11.966, 5.282, -12.556], [-11.472, 2.001, -12.518], [-7.621, 3.996, -12.491], [-4.509, 4.503, -12.447], [-0.914, 3.355, -12.251], [-10.48, 3.896, -12.056], [-7.727, 1.953, -11.887], [-4.226, 2.834, -11.509], [-7.573, 0.142, -10.658], [-1.651, 0.105, -10.669], [-6.187, 5.92, -10.599], [-12.107, 5.87, -10.616], [-5.906, 2.467, -10.513], [-1.393, 3.269, -10.345], [-10.35, 3.345, -10.168], [-11.923, 2.208, -10.173], [-8.909, 2.229, -10.119], [-3.034, 2.423, -10.096], [-6.179, 4.142, -9.843], [-12.16, 0.296, -9.615], [-9.143, 0.4, -9.482], [-3.047, 0.527, -9.452], [-6.11, 0.47, -9.428], [-1.521, 4.555, -8.934], [-10.523, 4.607, -8.836], [-4.722, 4.738, -8.774], [-7.557, 4.708, -8.754], [-4.597, 0.758, -8.165], [-10.622, 0.548, -8.156], [-1.497, 0.593, -8.156], [-7.578, 0.629, -8.126], [-3.043, 4.8, -7.493], [-9.106, 4.795, -7.415], [-12.153, 4.782, -7.434], [-6.077, 4.957, -7.275], [-12.14, 2.868, -7.239], [-6.112, 2.983, -7.202], [-9.131, 2.884, -7.184], [-3.018, 2.916, -7.186], [-10.636, 1.885, -6.817], [-1.51, 1.92, -6.81], [-7.597, 1.957, -6.803], [-4.579, 2.053, -6.8], [-1.521, 5.148, -6.314], [-10.636, 5.172, -6.292], [-7.625, 5.259, -6.242], [-4.518, 5.236, -6.255], [-10.638, 1.467, -5.05], [-7.593, 1.493, -5.047], [-4.564, 1.505, -5.065], [-1.516, 1.484, -5.049], [-1.519, 4.751, -4.484], [-10.634, 4.751, -4.484], [-7.596, 4.751, -4.484], [-4.557, 4.751, -4.484], [-12.153, 3.757, -4.196], [-9.115, 3.757, -4.196], [-6.076, 3.757, -4.196], [-3.038, 3.757, -4.196], [-12.153, 1.848, -3.866], [-9.115, 1.848, -3.866], [-6.076, 1.848, -3.866], [-3.038, 1.848, -3.866], [-1.519, 6.085, -3.178], [-10.634, 6.085, -3.178], [-7.596, 6.085, -3.178], [-4.557, 6.085, -3.178], [-10.634, 2.013, -2.462], [-7.596, 2.013, -2.462], [-4.557, 2.013, -2.462], [-1.519, 2.013, -2.462], [-10.634, 0.123, -1.775], [-7.596, 0.123, -1.775], [-4.557, 0.123, -1.775], [-1.519, 0.123, -1.775], [-12.153, 4.341, -1.445], [-9.115, 4.341, -1.445], [-6.076, 4.341, -1.445], [-3.038, 4.341, -1.445], [-10.634, 3.348, -1.156], [-7.596, 3.348, -1.156], [-4.557, 3.348, -1.156], [-1.519, 3.348, -1.156], [-12.153, 0.476, -0.616], [-9.115, 0.476, -0.616], [-6.076, 0.476, -0.616], [-3.038, 0.476, -0.616], [-10.634, 2.88, 0.616], [-7.596, 2.88, 0.616], [-4.557, 2.88, 0.616], [-1.519, 2.88, 0.616], [-12.153, 0.008, 1.156], [-9.115, 0.008, 1.156], [-6.076, 0.008, 1.156], [-3.038, 0.008, 1.156], [-12.153, 5.143, 1.445], [-9.115, 5.143, 1.445], [-6.076, 5.143, 1.445], [-3.038, 5.143, 1.445], [-12.153, 3.233, 1.775], [-9.115, 3.233, 1.775], [-6.076, 3.233, 1.775], [-3.038, 3.233, 1.775], [-12.153, 1.343, 2.462], [-9.115, 1.343, 2.462], [-6.076, 1.343, 2.462], [-3.038, 1.343, 2.462], [-10.634, 3.399, 3.178], [-7.596, 3.399, 3.178], [-4.557, 3.399, 3.178], [-1.519, 3.399, 3.178], [-10.634, 1.509, 3.866], [-7.596, 1.509, 3.866], [-4.557, 1.509, 3.866], [-1.519, 1.509, 3.866], [-12.153, 5.727, 4.196], [-9.115, 5.727, 4.196], [-6.076, 5.727, 4.196], [-3.038, 5.727, 4.196], [-10.634, 4.734, 4.484], [-7.596, 4.734, 4.484], [-4.557, 4.734, 4.484], [-1.519, 4.734, 4.484], [-12.157, 1.876, 5.041], [-9.114, 1.882, 5.03], [-6.074, 1.877, 5.037], [-3.037, 1.878, 5.038], [-10.644, 4.275, 6.27], [-7.597, 4.276, 6.271], [-4.548, 4.265, 6.264], [-1.52, 4.278, 6.28], [-3.034, 1.415, 6.795], [-9.113, 1.41, 6.785], [-6.072, 1.404, 6.795], [-12.156, 1.421, 6.806], [-7.594, 0.43, 7.13], [-10.636, 0.441, 7.133], [-4.55, 0.431, 7.15], [-1.519, 0.443, 7.176], [-6.076, 4.637, 7.397], [-9.122, 4.646, 7.409], [-3.028, 4.649, 7.416], [-12.158, 4.662, 7.426], [-9.117, 2.737, 8.107], [-6.076, 2.727, 8.127], [-12.169, 2.741, 8.142], [-3.028, 2.715, 8.153], [-4.551, 4.801, 8.763], [-10.639, 4.831, 8.797], [-1.531, 4.834, 8.855], [-7.586, 4.814, 8.827], [-4.538, 2.891, 9.486], [-10.64, 2.901, 9.472], [-7.599, 2.901, 9.487], [-1.511, 2.924, 9.544], [-7.616, 1.004, 9.946], [-4.586, 0.985, 9.993], [-10.657, 1.006, 9.944], [-1.527, 1.005, 10.107], [-4.575, 6.078, 10.076], [-7.643, 6.072, 10.198], [-10.663, 6.111, 10.15], [-1.502, 6.068, 10.278], [-9.128, 3.352, 10.592], [-12.125, 3.399, 10.642], [-3.033, 3.352, 10.673], [-6.047, 3.332, 10.637], [-4.604, 5.341, 11.869], [-10.651, 5.464, 11.997], [-7.727, 5.485, 12.066], [-1.528, 5.529, 12.155], [-9.226, 3.873, 12.5], [-11.996, 3.782, 12.577], [-5.881, 3.579, 12.563], [-3.11, 3.874, 12.59], [-10.609, 2.317, 12.759], [-4.422, 2.199, 12.835], [-1.372, 2.463, 12.867], [-7.558, 2.401, 12.791], [-1.766, 0.416, 12.957], [-6.144, 6.304, 12.978], [-10.441, 0.357, 13.411], [-7.937, 0.396, 13.259], [-7.806, 3.191, 14.691], [-12.165, 4.588, 14.576], [-9.13, 4.809, 14.493], [-10.547, 2.937, 14.742], [-4.609, 4.987, 14.758], [-4.256, 2.046, 14.986], [-1.084, 2.626, 14.926], [-2.016, 5.452, 15.008], [-2.94, 3.6, 14.676], [-2.081, 0.732, 14.978], [-6.328, 6.179, 14.895], [-5.812, 3.246, 14.869], [-8.908, 1.447, 14.771], [-11.638, 1.194, 15.044], [-1.883, 0.399, 17.108], [-2.912, 3.588, 16.867], [-5.82, 2.839, 17.013], [-8.395, 1.673, 16.756], [-11.431, 1.026, 17.176], [-6.454, 6.274, 16.961], [-9.408, 4.702, 16.484], [-11.965, 4.164, 16.673], [-1.038, 2.396, 17.149], [-1.616, 5.186, 17.107], [-4.817, 4.743, 16.969], [-7.708, 3.651, 16.966], [-10.373, 2.894, 17.064], [-3.55, 1.611, 17.017], [-6.915, 0.33, 16.834], [-11.104, 6.046, 16.986], [-4.083, 1.777, 19.051], [-4.768, 5.156, 19.041], [-7.838, 3.83, 19.174], [-10.276, 3.19, 19.301], [-1.172, 2.7, 19.37], [-6.657, 0.972, 18.845], [-9.811, 0.076, 19.089], [-1.72, 5.559, 19.154], [-3.087, 3.67, 19.016], [-2.046, 0.689, 19.318], [-6.785, 5.561, 18.968], [-9.463, 5.194, 19.312], [-12.087, 4.263, 18.907], [-5.846, 2.906, 19.182], [-8.647, 1.856, 18.931], [-11.541, 1.373, 19.269], [-5.971, 2.916, 21.459], [-6.325, 6.088, 20.974], [-9.436, 5.6, 21.517], [-12.307, 4.51, 21.117], [-2.763, 3.796, 21.22], [-8.592, 2.3, 21.113], [-11.462, 1.789, 21.273], [-2.278, 0.511, 21.538], [-4.718, 4.717, 21.218], [-3.944, 1.885, 21.284], [-6.718, 1.032, 21.061], [-11.296, 6.481, 21.262], [-1.826, 5.844, 21.382], [-7.607, 4.225, 21.284], [-10.36, 3.563, 21.509], [-1.18, 2.519, 21.519]]}, "structure_relaxed_in_r2scan": {"lattice_angstrom": [[-1.519, 6.128, 0.0], [-12.153, 0.0, 0.0], [-0.077, -0.4, 38.05]], "species": ["N", "N", "N", "N", "N", "N", "Mo", "N", "Mo", "N", "Mo", "Mo", "Mo", "Mo", "Mo", "Mo", "N", "N", "Mo", "Mo", "N", "Mo", "N", "Mo", "Mo", "N", "N", "N", "N", "Mo", "Ga", "O", "O", "O", "O", "O", "Ga", "Ga", "O", "O", "O", "Ga", "Ga", "Ga", "Ga", "Ga", "O", "O", "O", "O", "O", "O", "O", "O", "Ga", "Ga", "Ga", "Ga", "O", "O", "O", "O", "Ga", "Ga", "Ga", "Ga", "O", "O", "O", "O", "O", "O", "O", "O", "Ga", "Ga", "Ga", "Ga", "O", "O", "O", "O", "Ga", "Ga", "Ga", "Ga", "O", "O", "O", "O", "O", "O", "O", "O", "Ga", "Ga", "Ga", "Ga", "O", "O", "O", "O", "Ga", "Ga", "Ga", "Ga", "O", "O", "O", "O", "O", "O", "O", "O", "Ga", "Ga", "Ga", "Ga", "O", "O", "O", "O", "Ga", "Ga", "Ga", "Ga", "O", "O", "O", "O", "O", "O", "O", "O", "Ga", "Ga", "Ga", "Ga", "O", "O", "O", "O", "Ga", "Ga", "Ga", "Ga", "O", "O", "O", "O", "O", "O", "O", "O", "Ga", "Ga", "Ga", "Ga", "O", "O", "O", "O", "Ga", "Ga", "Ga", "Ga", "O", "O", "O", "O", "O", "O", "O", "O", "Ga", "Ga", "Ga", "Ga", "O", "O", "O", "O", "Ga", "Ga", "Ga", "Ga", "O", "O", "O", "O", "N", "N", "N", "N", "Mo", "Mo", "Mo", "Mo", "N", "N", "N", "N", "Mo", "Mo", "Mo", "Mo", "Mo", "N", "N", "Mo", "Mo", "Mo", "Mo", "Mo", "N", "N", "N", "N", "N", "N", "Mo", "Mo", "Mo", "Mo", "Mo", "Mo", "Mo", "Mo", "N", "N", "N", "N", "N", "N", "N", "N", "Mo", "Mo", "Mo", "Mo", "Mo", "Mo", "Mo", "Mo", "N", "N", "N", "N", "N", "N", "N", "N", "Mo", "Mo", "Mo", "Mo", "Mo", "Mo", "Mo", "Mo", "N", "N", "N", "N", "N", "N", "N", "N"], "cartesian_positions_angstrom": [[-6.401, 6.038, -14.828], [-8.586, 2.572, -14.866], [-9.105, 5.435, -14.571], [-12.145, 4.982, -14.752], [-5.482, 2.915, -14.601], [-2.78, 3.807, -14.733], [-2.009, 5.665, -14.681], [-11.235, 1.919, -14.645], [-3.752, 1.602, -14.704], [-1.754, 1.188, -14.476], [-6.879, 1.389, -14.612], [-9.444, 0.654, -14.58], [-7.302, 4.158, -14.564], [-4.646, 4.796, -14.46], [-10.468, 3.82, -14.255], [-0.842, 3.012, -14.229], [-0.107, 0.102, -12.723], [-6.328, 0.964, -12.728], [-6.305, 5.744, -12.68], [-2.051, 0.164, -12.578], [-3.622, 1.419, -12.655], [-9.03, 5.306, -12.558], [-9.465, 1.237, -12.595], [-11.936, 5.366, -12.572], [-11.456, 1.991, -12.525], [-7.561, 3.929, -12.386], [-4.495, 4.521, -12.396], [-0.889, 3.413, -12.243], [-10.485, 3.95, -11.999], [-7.741, 1.936, -11.89], [-4.216, 2.801, -11.524], [-7.593, 0.133, -10.664], [-1.634, 0.054, -10.591], [-6.188, 5.948, -10.561], [-12.116, 5.889, -10.574], [-5.903, 2.435, -10.465], [-1.385, 3.286, -10.366], [-10.374, 3.351, -10.161], [-11.937, 2.21, -10.132], [-8.924, 2.246, -10.083], [-3.016, 2.409, -10.091], [-6.174, 4.146, -9.873], [-12.15, 0.309, -9.61], [-9.158, 0.415, -9.498], [-3.049, 0.538, -9.436], [-6.107, 0.514, -9.436], [-1.531, 4.561, -8.89], [-10.53, 4.621, -8.803], [-4.736, 4.736, -8.75], [-7.547, 4.721, -8.748], [-4.594, 0.768, -8.123], [-10.622, 0.553, -8.119], [-1.504, 0.606, -8.114], [-7.572, 0.64, -8.117], [-3.047, 4.818, -7.503], [-9.104, 4.811, -7.43], [-12.151, 4.789, -7.448], [-6.083, 4.971, -7.289], [-12.139, 2.88, -7.174], [-6.112, 2.995, -7.136], [-9.126, 2.903, -7.127], [-3.013, 2.948, -7.124], [-10.632, 1.894, -6.814], [-1.512, 1.932, -6.802], [-7.596, 1.961, -6.804], [-4.575, 2.069, -6.793], [-1.52, 5.149, -6.298], [-10.634, 5.183, -6.274], [-7.627, 5.268, -6.227], [-4.531, 5.243, -6.235], [-10.636, 1.48, -5.03], [-7.594, 1.502, -5.028], [-4.562, 1.521, -5.041], [-1.516, 1.5, -5.026], [-1.519, 4.751, -4.484], [-10.634, 4.751, -4.484], [-7.596, 4.751, -4.484], [-4.557, 4.751, -4.484], [-12.153, 3.757, -4.196], [-9.115, 3.757, -4.196], [-6.076, 3.757, -4.196], [-3.038, 3.757, -4.196], [-12.153, 1.848, -3.866], [-9.115, 1.848, -3.866], [-6.076, 1.848, -3.866], [-3.038, 1.848, -3.866], [-1.519, 6.085, -3.178], [-10.634, 6.085, -3.178], [-7.596, 6.085, -3.178], [-4.557, 6.085, -3.178], [-10.634, 2.013, -2.462], [-7.596, 2.013, -2.462], [-4.557, 2.013, -2.462], [-1.519, 2.013, -2.462], [-10.634, 0.123, -1.775], [-7.596, 0.123, -1.775], [-4.557, 0.123, -1.775], [-1.519, 0.123, -1.775], [-12.153, 4.341, -1.445], [-9.115, 4.341, -1.445], [-6.076, 4.341, -1.445], [-3.038, 4.341, -1.445], [-10.634, 3.348, -1.156], [-7.596, 3.348, -1.156], [-4.557, 3.348, -1.156], [-1.519, 3.348, -1.156], [-12.153, 0.476, -0.616], [-9.115, 0.476, -0.616], [-6.076, 0.476, -0.616], [-3.038, 0.476, -0.616], [-10.634, 2.88, 0.616], [-7.596, 2.88, 0.616], [-4.557, 2.88, 0.616], [-1.519, 2.88, 0.616], [-12.153, 0.008, 1.156], [-9.115, 0.008, 1.156], [-6.076, 0.008, 1.156], [-3.038, 0.008, 1.156], [-12.153, 5.143, 1.445], [-9.115, 5.143, 1.445], [-6.076, 5.143, 1.445], [-3.038, 5.143, 1.445], [-12.153, 3.233, 1.775], [-9.115, 3.233, 1.775], [-6.076, 3.233, 1.775], [-3.038, 3.233, 1.775], [-12.153, 1.343, 2.462], [-9.115, 1.343, 2.462], [-6.076, 1.343, 2.462], [-3.038, 1.343, 2.462], [-10.634, 3.399, 3.178], [-7.596, 3.399, 3.178], [-4.557, 3.399, 3.178], [-1.519, 3.399, 3.178], [-10.634, 1.509, 3.866], [-7.596, 1.509, 3.866], [-4.557, 1.509, 3.866], [-1.519, 1.509, 3.866], [-12.153, 5.727, 4.196], [-9.115, 5.727, 4.196], [-6.076, 5.727, 4.196], [-3.038, 5.727, 4.196], [-10.634, 4.734, 4.484], [-7.596, 4.734, 4.484], [-4.557, 4.734, 4.484], [-1.519, 4.734, 4.484], [-12.156, 1.855, 5.023], [-9.114, 1.86, 5.018], [-6.074, 1.862, 5.019], [-3.039, 1.856, 5.021], [-10.644, 4.265, 6.252], [-7.596, 4.272, 6.258], [-4.552, 4.264, 6.252], [-1.522, 4.273, 6.262], [-3.037, 1.399, 6.794], [-9.112, 1.396, 6.795], [-6.076, 1.399, 6.796], [-12.155, 1.402, 6.804], [-7.59, 0.406, 7.076], [-10.636, 0.413, 7.081], [-4.555, 0.409, 7.09], [-1.522, 0.413, 7.111], [-6.076, 4.62, 7.412], [-9.128, 4.626, 7.416], [-3.031, 4.627, 7.424], [-12.155, 4.638, 7.436], [-9.121, 2.738, 8.08], [-6.08, 2.723, 8.111], [-12.162, 2.724, 8.114], [-3.035, 2.709, 8.122], [-4.555, 4.788, 8.769], [-10.641, 4.818, 8.782], [-1.533, 4.824, 8.81], [-7.587, 4.8, 8.792], [-4.538, 2.882, 9.5], [-10.634, 2.893, 9.508], [-7.614, 2.898, 9.51], [-1.498, 2.903, 9.521], [-7.641, 0.999, 9.865], [-4.584, 0.97, 9.92], [-10.645, 0.987, 9.907], [-1.514, 0.991, 9.989], [-4.568, 6.084, 10.092], [-7.664, 6.101, 10.137], [-10.659, 6.081, 10.179], [-1.497, 6.071, 10.239], [-9.126, 3.325, 10.589], [-12.142, 3.374, 10.619], [-3.014, 3.316, 10.642], [-6.054, 3.267, 10.653], [-4.563, 5.377, 11.893], [-10.678, 5.426, 11.998], [-7.874, 5.542, 11.983], [-1.501, 5.526, 12.109], [-9.218, 3.848, 12.538], [-12.14, 3.695, 12.604], [-5.888, 3.391, 12.601], [-3.007, 3.761, 12.589], [-10.639, 2.336, 12.731], [-4.361, 2.021, 12.821], [-1.335, 2.316, 12.83], [-7.55, 2.347, 12.83], [-1.682, 0.277, 12.937], [-6.269, 6.047, 12.894], [-10.47, 0.362, 13.38], [-8.018, 0.365, 13.278], [-7.822, 3.215, 14.686], [-12.224, 4.504, 14.581], [-9.243, 4.823, 14.493], [-10.575, 2.882, 14.744], [-4.596, 4.824, 14.73], [-4.356, 1.863, 14.93], [-1.104, 2.549, 14.992], [-2.042, 5.32, 15.006], [-2.94, 3.377, 14.616], [-2.122, 0.598, 14.931], [-6.346, 6.004, 14.837], [-5.822, 3.133, 14.89], [-8.936, 1.489, 14.791], [-11.67, 1.107, 15.0], [-1.872, 0.265, 17.032], [-2.981, 3.406, 16.827], [-5.866, 2.789, 17.017], [-8.366, 1.724, 16.769], [-11.465, 0.894, 17.124], [-6.536, 6.181, 16.869], [-9.476, 4.658, 16.443], [-11.966, 4.077, 16.666], [-1.041, 2.276, 17.106], [-1.654, 5.022, 17.166], [-4.795, 4.65, 17.046], [-7.736, 3.74, 17.057], [-10.386, 2.804, 17.032], [-3.533, 1.433, 17.002], [-6.954, 0.317, 16.754], [-11.111, 5.972, 16.963], [-4.1, 1.656, 18.991], [-4.662, 5.033, 19.124], [-7.743, 3.744, 19.162], [-10.229, 3.099, 19.264], [-1.185, 2.502, 19.356], [-6.657, 0.858, 18.805], [-9.79, -0.029, 19.047], [-1.598, 5.431, 19.164], [-3.043, 3.502, 19.029], [-2.043, 0.598, 19.223], [-6.691, 5.54, 18.99], [-9.405, 5.082, 19.305], [-12.097, 4.13, 18.936], [-5.834, 2.769, 19.176], [-8.64, 1.764, 18.966], [-11.509, 1.269, 19.229], [-5.989, 2.765, 21.445], [-6.257, 5.901, 21.013], [-9.46, 5.48, 21.522], [-12.218, 4.519, 21.056], [-2.674, 3.65, 21.203], [-8.582, 2.231, 21.087], [-11.461, 1.744, 21.214], [-2.279, 0.368, 21.485], [-4.702, 4.484, 21.257], [-3.933, 1.708, 21.205], [-6.666, 0.856, 21.095], [-11.267, 6.45, 21.265], [-1.841, 5.653, 21.34], [-7.595, 4.1, 21.294], [-10.33, 3.443, 21.47], [-1.266, 2.18, 21.473]]}}, {"contact_face": "(100)", "contact_strains_percent": [0.2, -0.6], "area_angstrom2": 74.5, "formula": "Ga64Mo45N48O96", "electron_barrier_eV": 0.22, "hole_barrier_eV": 3.96, "interface_energy_J_per_m2": 1.2, "rough_electron_barriers_at_the_semiconductors_upper_and_lower_faces_from_the_field_in_its_middle_eV": [0.67, -0.22], "k_mesh": [4, 2, 1], "largest_force_eV_per_angstrom": 0.526, "relaxation_settled": false, "thickest_mixed_layer_angstrom": 0.0, "contact_atoms": 93, "contact_atoms_over_3.6_angstrom_from_the_semiconductors": 63, "structure_from_the_learned_potential": {"lattice_angstrom": [[-6.077, 0.0, 0.0], [0.0, -12.256, 0.0], [0.437, 2.707, 36.064]], "species": ["N", "N", "N", "N", "N", "N", "Mo", "Mo", "Mo", "N", "Mo", "Mo", "Mo", "Mo", "N", "Mo", "Mo", "Mo", "Mo", "Mo", "N", "N", "N", "N", "N", "N", "Mo", "Mo", "N", "N", "O", "O", "O", "O", "O", "O", "Ga", "Ga", "Ga", "Ga", "O", "O", "Ga", "Ga", "Ga", "Ga", "O", "O", "O", "O", "O", "O", "O", "O", "Ga", "Ga", "Ga", "Ga", "O", "O", "O", "O", "Ga", "Ga", "Ga", "Ga", "O", "O", "O", "O", "O", "O", "O", "O", "Ga", "Ga", "Ga", "Ga", "O", "O", "O", "O", "Ga", "Ga", "Ga", "Ga", "O", "O", "O", "O", "O", "O", "O", "O", "Ga", "Ga", "Ga", "Ga", "O", "O", "O", "O", "Ga", "Ga", "Ga", "Ga", "O", "O", "O", "O", "O", "O", "O", "O", "Ga", "Ga", "Ga", "Ga", "O", "O", "O", "O", "Ga", "Ga", "Ga", "Ga", "O", "O", "O", "O", "O", "O", "O", "O", "Ga", "Ga", "Ga", "Ga", "O", "O", "O", "O", "Ga", "Ga", "Ga", "Ga", "O", "O", "O", "O", "O", "O", "O", "O", "Ga", "Ga", "Ga", "Ga", "O", "O", "O", "O", "Ga", "Ga", "Ga", "Ga", "O", "O", "O", "O", "O", "O", "O", "O", "Ga", "Ga", "Ga", "Ga", "Ga", "O", "O", "O", "Ga", "Ga", "O", "Ga", "O", "O", "O", "O", "N", "N", "N", "N", "Mo", "Mo", "Mo", "Mo", "N", "N", "N", "Mo", "N", "Mo", "Mo", "Mo", "N", "Mo", "Mo", "Mo", "Mo", "N", "Mo", "N", "N", "Mo", "N", "N", "N", "Mo", "N", "Mo", "Mo", "Mo", "Mo", "Mo", "Mo", "Mo", "Mo", "N", "N", "N", "N", "N", "N", "N", "N", "Mo", "Mo", "Mo", "Mo", "Mo", "Mo", "Mo", "Mo", "N", "N", "N", "N", "N", "N", "N", "N"], "cartesian_positions_angstrom": [[-0.922, -9.763, -14.839], [-0.776, -3.532, -14.831], [-3.964, -9.985, -14.822], [-3.903, -3.507, -14.77], [-4.037, -0.535, -14.639], [-0.847, -6.831, -14.906], [-5.383, -5.074, -14.704], [-2.312, -11.444, -14.765], [-2.119, -5.16, -14.738], [-3.848, -6.577, -14.861], [-5.588, -11.382, -14.774], [-5.264, -8.224, -14.886], [-2.503, -8.276, -14.852], [-5.597, -1.832, -14.301], [-1.455, -1.129, -14.43], [-2.431, -2.762, -13.68], [-0.616, -6.237, -12.813], [-1.157, -9.506, -12.799], [-3.837, -9.426, -12.822], [-3.45, -6.032, -12.774], [-5.15, -5.068, -12.706], [-2.616, -11.129, -12.718], [-2.063, -4.621, -12.731], [-5.599, -10.917, -12.73], [-5.517, -8.069, -12.749], [-2.469, -7.859, -12.752], [-4.337, -0.361, -12.54], [-0.976, -0.201, -12.568], [-5.778, -1.793, -12.121], [-2.789, -1.727, -12.008], [-0.99, -9.169, -10.724], [-3.942, -9.198, -10.72], [-0.195, -6.315, -10.68], [-3.119, -6.265, -10.646], [-4.349, -12.092, -10.57], [-1.25, -12.029, -10.588], [-5.524, -8.147, -10.534], [-5.973, -2.76, -10.465], [-2.506, -8.13, -10.32], [-2.945, -2.724, -10.373], [-4.467, -3.795, -10.127], [-1.433, -3.761, -10.092], [-2.833, -12.009, -9.5], [-4.609, -5.605, -9.475], [-1.559, -5.568, -9.456], [-5.886, -12.01, -9.429], [-5.984, -1.585, -8.9], [-4.772, -7.51, -8.872], [-2.945, -1.556, -8.859], [-1.718, -7.488, -8.766], [-0.048, -5.43, -8.164], [-3.1, -5.436, -8.157], [-1.478, -11.667, -8.12], [-4.516, -11.667, -8.108], [-0.037, -7.417, -7.44], [-4.524, -1.347, -7.418], [-3.064, -7.383, -7.371], [-1.491, -1.351, -7.416], [-0.032, -9.356, -7.277], [-3.069, -9.33, -7.272], [-4.556, -3.224, -7.152], [-1.518, -3.227, -7.151], [-1.552, -10.295, -6.828], [-4.58, -10.291, -6.825], [0.0, -4.17, -6.777], [-3.041, -4.169, -6.775], [-4.581, -7.064, -6.288], [-3.017, -0.963, -6.29], [-1.52, -7.043, -6.268], [0.017, -0.962, -6.299], [-4.564, -10.752, -5.065], [-3.039, -4.667, -5.034], [-1.525, -10.754, -5.067], [0.002, -4.66, -5.035], [-4.557, -7.505, -4.484], [-3.038, -1.377, -4.484], [-1.519, -7.505, -4.484], [0.0, -1.377, -4.484], [-4.557, -2.371, -4.196], [-3.038, -8.498, -4.196], [-1.519, -2.371, -4.196], [0.0, -8.498, -4.196], [-4.557, -4.28, -3.866], [-3.038, -10.408, -3.866], [-1.519, -4.28, -3.866], [0.0, -10.408, -3.866], [-4.557, -6.171, -3.178], [-3.038, -0.043, -3.178], [-1.519, -6.171, -3.178], [0.0, -0.043, -3.178], [-4.557, -10.242, -2.462], [-3.038, -4.115, -2.462], [-1.519, -10.242, -2.462], [0.0, -4.115, -2.462], [-4.557, -12.133, -1.775], [-3.038, -6.005, -1.775], [-1.519, -12.133, -1.775], [0.0, -6.005, -1.775], [-4.557, -1.787, -1.445], [-3.038, -7.915, -1.445], [-1.519, -1.787, -1.445], [0.0, -7.915, -1.445], [-4.557, -8.908, -1.156], [-3.038, -2.78, -1.156], [-1.519, -8.908, -1.156], [0.0, -2.78, -1.156], [-4.557, -5.652, -0.616], [-3.038, -11.78, -0.616], [-1.519, -5.652, -0.616], [0.0, -11.78, -0.616], [-4.557, -9.376, 0.616], [-3.038, -3.248, 0.616], [-1.519, -9.376, 0.616], [0.0, -3.248, 0.616], [-4.557, -6.119, 1.156], [-3.038, -12.247, 1.156], [-1.519, -6.119, 1.156], [0.0, -12.247, 1.156], [-4.557, -0.985, 1.445], [-3.038, -7.113, 1.445], [-1.519, -0.985, 1.445], [0.0, -7.113, 1.445], [-4.557, -2.894, 1.775], [-3.038, -9.022, 1.775], [-1.519, -2.894, 1.775], [0.0, -9.022, 1.775], [-4.557, -4.785, 2.462], [-3.038, -10.913, 2.462], [-1.519, -4.785, 2.462], [0.0, -10.913, 2.462], [-4.557, -8.857, 3.178], [-3.038, -2.729, 3.178], [-1.519, -8.857, 3.178], [0.0, -2.729, 3.178], [-4.557, -10.747, 3.866], [-3.038, -4.619, 3.866], [-1.519, -10.747, 3.866], [0.0, -4.619, 3.866], [-4.557, -0.401, 4.196], [-3.038, -6.529, 4.196], [-1.519, -0.401, 4.196], [0.0, -6.529, 4.196], [-4.557, -7.522, 4.484], [-3.038, -1.394, 4.484], [-1.519, -7.522, 4.484], [0.0, -1.394, 4.484], [-4.557, -4.262, 5.047], [-3.036, -10.372, 5.036], [-1.518, -4.261, 5.049], [-0.002, -10.376, 5.035], [-4.555, -7.973, 6.27], [-3.046, -1.882, 6.264], [-1.516, -7.96, 6.28], [-0.008, -1.874, 6.265], [-3.036, -10.849, 6.788], [-0.0, -10.845, 6.792], [-4.554, -4.703, 6.814], [-1.511, -4.705, 6.819], [-3.034, -5.677, 7.162], [-6.07, -5.674, 7.186], [-1.52, -11.826, 7.165], [-4.557, -11.827, 7.148], [-3.028, -7.58, 7.402], [-4.574, -1.506, 7.407], [-1.531, -1.509, 7.408], [-6.073, -7.583, 7.417], [-6.082, -9.512, 8.111], [-3.021, -9.513, 8.116], [-1.513, -3.409, 8.18], [-4.568, -3.416, 8.184], [-3.076, -1.315, 8.755], [-4.523, -7.427, 8.779], [-0.039, -1.31, 8.786], [-1.467, -7.393, 8.865], [-4.518, -9.343, 9.433], [-1.503, -9.287, 9.486], [-3.091, -3.237, 9.564], [-0.053, -3.214, 9.582], [-3.145, -0.02, 10.042], [-2.917, -5.162, 10.066], [-4.654, -11.217, 9.969], [-1.62, -11.189, 10.031], [-0.111, -0.019, 10.091], [-4.41, -6.259, 10.191], [-5.949, -5.157, 10.211], [-1.402, -6.217, 10.36], [-5.988, -8.903, 10.581], [-3.017, -8.805, 10.612], [-1.62, -2.72, 10.67], [-4.639, -2.749, 10.689], [-3.283, -0.646, 11.846], [-0.231, -0.656, 11.909], [-4.31, -6.815, 12.082], [-1.211, -7.176, 12.087], [-5.73, -8.508, 12.474], [-1.785, -2.141, 12.591], [-2.93, -8.336, 12.56], [-4.754, -2.058, 12.637], [-0.193, -3.558, 12.797], [-3.329, -3.641, 12.795], [-3.488, -10.222, 12.918], [-4.812, -4.923, 12.778], [-0.363, -10.312, 12.966], [-4.845, -11.752, 12.936], [-1.876, -11.755, 12.9], [-0.935, -7.011, 14.114], [-5.378, -5.76, 14.55], [-3.282, -0.876, 14.738], [-3.476, -3.898, 14.784], [-0.483, -0.786, 14.744], [-0.163, -3.876, 14.807], [-5.278, -8.274, 14.725], [-3.681, -9.832, 14.995], [-1.99, -5.323, 14.655], [-4.978, -2.211, 14.835], [-0.403, -9.974, 15.043], [-2.094, -8.56, 14.639], [-1.877, -2.47, 14.859], [-4.956, -11.598, 15.022], [-3.57, -6.825, 14.866], [-2.052, -11.41, 14.98], [-4.852, -11.74, 17.271], [-5.2, -8.623, 16.857], [-4.926, -5.362, 16.698], [-5.043, -2.634, 17.006], [-2.065, -11.761, 17.22], [-1.889, -8.566, 16.868], [-1.965, -5.816, 16.664], [-1.81, -2.501, 17.142], [-3.513, -1.081, 16.885], [-3.48, -10.03, 17.163], [-3.576, -7.132, 16.998], [-3.329, -3.992, 16.963], [-0.387, -0.865, 16.904], [-0.487, -10.199, 17.243], [-0.317, -6.945, 17.094], [-0.58, -4.178, 16.91], [-3.451, -9.738, 19.427], [-3.529, -6.885, 19.24], [-3.401, -3.543, 18.966], [-3.471, -0.739, 19.104], [-0.501, -10.105, 19.497], [-0.329, -6.662, 19.23], [-0.45, -3.848, 18.952], [-0.43, -0.515, 19.076], [-2.098, -11.439, 19.227], [-1.865, -8.388, 19.064], [-2.041, -5.396, 18.981], [-1.802, -2.184, 19.225], [-4.905, -11.448, 19.379], [-5.121, -8.504, 19.073], [-4.852, -5.249, 18.928], [-5.111, -2.252, 19.146]]}, "structure_relaxed_in_r2scan": {"lattice_angstrom": [[-6.077, 0.0, 0.0], [0.0, -12.256, 0.0], [0.432, 2.648, 36.032]], "species": ["N", "N", "N", "N", "N", "N", "Mo", "Mo", "Mo", "N", "Mo", "Mo", "Mo", "Mo", "N", "Mo", "Mo", "Mo", "Mo", "Mo", "N", "N", "N", "N", "N", "N", "Mo", "Mo", "N", "N", "O", "O", "O", "O", "O", "O", "Ga", "Ga", "Ga", "Ga", "O", "O", "Ga", "Ga", "Ga", "Ga", "O", "O", "O", "O", "O", "O", "O", "O", "Ga", "Ga", "Ga", "Ga", "O", "O", "O", "O", "Ga", "Ga", "Ga", "Ga", "O", "O", "O", "O", "O", "O", "O", "O", "Ga", "Ga", "Ga", "Ga", "O", "O", "O", "O", "Ga", "Ga", "Ga", "Ga", "O", "O", "O", "O", "O", "O", "O", "O", "Ga", "Ga", "Ga", "Ga", "O", "O", "O", "O", "Ga", "Ga", "Ga", "Ga", "O", "O", "O", "O", "O", "O", "O", "O", "Ga", "Ga", "Ga", "Ga", "O", "O", "O", "O", "Ga", "Ga", "Ga", "Ga", "O", "O", "O", "O", "O", "O", "O", "O", "Ga", "Ga", "Ga", "Ga", "O", "O", "O", "O", "Ga", "Ga", "Ga", "Ga", "O", "O", "O", "O", "O", "O", "O", "O", "Ga", "Ga", "Ga", "Ga", "O", "O", "O", "O", "Ga", "Ga", "Ga", "Ga", "O", "O", "O", "O", "O", "O", "O", "O", "Ga", "Ga", "Ga", "Ga", "Ga", "O", "O", "O", "Ga", "Ga", "O", "Ga", "O", "O", "O", "O", "N", "N", "N", "N", "Mo", "Mo", "Mo", "Mo", "N", "N", "N", "Mo", "N", "Mo", "Mo", "Mo", "N", "Mo", "Mo", "Mo", "Mo", "N", "Mo", "N", "N", "Mo", "N", "N", "N", "Mo", "N", "Mo", "Mo", "Mo", "Mo", "Mo", "Mo", "Mo", "Mo", "N", "N", "N", "N", "N", "N", "N", "N", "Mo", "Mo", "Mo", "Mo", "Mo", "Mo", "Mo", "Mo", "N", "N", "N", "N", "N", "N", "N", "N"], "cartesian_positions_angstrom": [[-1.05, -9.835, -14.938], [-0.834, -3.473, -14.805], [-4.075, -10.004, -14.8], [-3.943, -3.496, -14.752], [-4.067, -0.613, -14.656], [-0.876, -6.748, -14.846], [-5.351, -5.034, -14.714], [-2.353, -11.472, -14.875], [-2.149, -5.124, -14.646], [-3.915, -6.579, -14.785], [-5.632, -11.418, -14.764], [-5.252, -8.256, -14.786], [-2.467, -8.203, -14.795], [-5.563, -1.893, -14.147], [-1.345, -1.038, -14.532], [-2.462, -2.6, -13.773], [-0.632, -6.181, -12.82], [-0.989, -9.358, -12.891], [-3.694, -9.437, -12.827], [-3.465, -5.976, -12.743], [-5.144, -5.025, -12.678], [-2.507, -11.115, -12.814], [-2.049, -4.548, -12.706], [-5.581, -10.904, -12.751], [-5.438, -7.978, -12.688], [-2.447, -7.779, -12.686], [-4.238, -0.309, -12.549], [-0.804, -0.256, -12.572], [-5.63, -1.798, -12.031], [-2.649, -1.724, -12.019], [-0.865, -9.161, -10.726], [-3.822, -9.17, -10.699], [-0.121, -6.278, -10.63], [-3.07, -6.229, -10.609], [-4.224, -11.999, -10.545], [-1.102, -11.976, -10.58], [-5.408, -8.134, -10.557], [-5.898, -2.77, -10.422], [-2.363, -8.114, -10.385], [-2.867, -2.745, -10.414], [-4.39, -3.784, -10.04], [-1.361, -3.753, -10.024], [-2.678, -12.013, -9.568], [-4.58, -5.6, -9.458], [-1.525, -5.565, -9.447], [-5.753, -11.989, -9.454], [-5.924, -1.55, -8.866], [-4.728, -7.499, -8.822], [-2.894, -1.534, -8.877], [-1.694, -7.481, -8.734], [-0.027, -5.431, -8.116], [-3.075, -5.434, -8.106], [-1.498, -11.652, -8.083], [-4.535, -11.664, -8.042], [-0.05, -7.399, -7.444], [-4.51, -1.313, -7.412], [-3.091, -7.376, -7.394], [-1.478, -1.321, -7.43], [-0.036, -9.328, -7.21], [-3.075, -9.32, -7.203], [-4.537, -3.192, -7.088], [-1.502, -3.198, -7.092], [-1.556, -10.285, -6.825], [-4.591, -10.278, -6.814], [0.017, -4.15, -6.776], [-3.023, -4.152, -6.772], [-4.596, -7.049, -6.258], [-3.008, -0.948, -6.269], [-1.535, -7.037, -6.25], [0.016, -0.958, -6.272], [-4.562, -10.74, -5.037], [-3.036, -4.645, -5.015], [-1.525, -10.738, -5.043], [0.005, -4.641, -5.018], [-4.557, -7.505, -4.484], [-3.038, -1.377, -4.484], [-1.519, -7.505, -4.484], [0.0, -1.377, -4.484], [-4.557, -2.371, -4.196], [-3.038, -8.498, -4.196], [-1.519, -2.371, -4.196], [0.0, -8.498, -4.196], [-4.557, -4.28, -3.866], [-3.038, -10.408, -3.866], [-1.519, -4.28, -3.866], [0.0, -10.408, -3.866], [-4.557, -6.171, -3.178], [-3.038, -0.043, -3.178], [-1.519, -6.171, -3.178], [0.0, -0.043, -3.178], [-4.557, -10.242, -2.462], [-3.038, -4.115, -2.462], [-1.519, -10.242, -2.462], [0.0, -4.115, -2.462], [-4.557, -12.133, -1.775], [-3.038, -6.005, -1.775], [-1.519, -12.133, -1.775], [0.0, -6.005, -1.775], [-4.557, -1.787, -1.445], [-3.038, -7.915, -1.445], [-1.519, -1.787, -1.445], [0.0, -7.915, -1.445], [-4.557, -8.908, -1.156], [-3.038, -2.78, -1.156], [-1.519, -8.908, -1.156], [0.0, -2.78, -1.156], [-4.557, -5.652, -0.616], [-3.038, -11.78, -0.616], [-1.519, -5.652, -0.616], [0.0, -11.78, -0.616], [-4.557, -9.376, 0.616], [-3.038, -3.248, 0.616], [-1.519, -9.376, 0.616], [0.0, -3.248, 0.616], [-4.557, -6.119, 1.156], [-3.038, -12.247, 1.156], [-1.519, -6.119, 1.156], [0.0, -12.247, 1.156], [-4.557, -0.985, 1.445], [-3.038, -7.113, 1.445], [-1.519, -0.985, 1.445], [0.0, -7.113, 1.445], [-4.557, -2.894, 1.775], [-3.038, -9.022, 1.775], [-1.519, -2.894, 1.775], [0.0, -9.022, 1.775], [-4.557, -4.785, 2.462], [-3.038, -10.913, 2.462], [-1.519, -4.785, 2.462], [0.0, -10.913, 2.462], [-4.557, -8.857, 3.178], [-3.038, -2.729, 3.178], [-1.519, -8.857, 3.178], [0.0, -2.729, 3.178], [-4.557, -10.747, 3.866], [-3.038, -4.619, 3.866], [-1.519, -10.747, 3.866], [0.0, -4.619, 3.866], [-4.557, -0.401, 4.196], [-3.038, -6.529, 4.196], [-1.519, -0.401, 4.196], [0.0, -6.529, 4.196], [-4.557, -7.522, 4.484], [-3.038, -1.394, 4.484], [-1.519, -7.522, 4.484], [0.0, -1.394, 4.484], [-4.558, -4.269, 5.023], [-3.038, -10.397, 5.016], [-1.518, -4.273, 5.028], [-0.002, -10.398, 5.015], [-4.551, -7.975, 6.251], [-3.048, -1.897, 6.244], [-1.512, -7.962, 6.262], [-0.002, -1.891, 6.245], [-3.041, -10.862, 6.789], [-0.007, -10.857, 6.791], [-4.554, -4.718, 6.805], [-1.513, -4.72, 6.816], [-3.034, -5.699, 7.103], [-6.07, -5.695, 7.123], [-1.525, -11.854, 7.092], [-4.565, -11.853, 7.078], [-3.021, -7.603, 7.418], [-4.575, -1.523, 7.416], [-1.535, -1.528, 7.408], [-6.068, -7.607, 7.429], [-6.078, -9.522, 8.081], [-3.024, -9.522, 8.084], [-1.525, -3.415, 8.151], [-4.571, -3.428, 8.157], [-3.073, -1.339, 8.748], [-4.526, -7.433, 8.758], [-0.048, -1.32, 8.753], [-1.468, -7.398, 8.836], [-4.49, -9.363, 9.453], [-1.481, -9.291, 9.511], [-3.125, -3.251, 9.568], [-0.086, -3.232, 9.574], [-3.143, -0.04, 10.057], [-2.922, -5.159, 9.997], [-4.648, -11.253, 9.895], [-1.626, -11.21, 9.943], [-0.115, -0.018, 10.07], [-4.425, -6.235, 10.16], [-5.972, -5.138, 10.116], [-1.407, -6.22, 10.369], [-5.964, -8.973, 10.568], [-3.002, -8.84, 10.586], [-1.651, -2.735, 10.654], [-4.681, -2.743, 10.673], [-3.32, -0.661, 11.859], [-0.289, -0.639, 11.876], [-4.29, -6.799, 12.017], [-1.212, -7.194, 12.044], [-5.685, -8.56, 12.486], [-1.815, -2.258, 12.601], [-2.906, -8.364, 12.581], [-4.844, -2.076, 12.624], [-0.197, -3.655, 12.843], [-3.366, -3.672, 12.824], [-3.543, -10.237, 12.901], [-4.798, -5.001, 12.799], [-0.442, -10.305, 12.936], [-4.909, -11.812, 12.948], [-1.902, -11.859, 12.901], [-0.975, -7.085, 14.078], [-5.382, -5.833, 14.55], [-3.272, -0.973, 14.731], [-3.469, -4.021, 14.832], [-0.544, -0.854, 14.735], [-0.125, -3.972, 14.872], [-5.324, -8.341, 14.72], [-3.758, -9.858, 14.987], [-2.031, -5.426, 14.625], [-4.972, -2.294, 14.832], [-0.444, -10.034, 15.04], [-2.068, -8.593, 14.738], [-1.882, -2.537, 14.852], [-4.982, -11.662, 14.986], [-3.6, -6.94, 14.881], [-2.043, -11.515, 14.962], [-4.888, -11.827, 17.249], [-5.343, -8.666, 16.832], [-4.968, -5.6, 16.846], [-5.2, -2.603, 17.009], [-2.178, -11.79, 17.206], [-1.933, -8.758, 16.835], [-2.296, -5.636, 16.7], [-1.828, -2.592, 17.192], [-3.538, -1.166, 16.904], [-3.641, -10.11, 17.115], [-3.64, -7.26, 16.996], [-3.508, -3.947, 17.033], [-0.507, -0.919, 16.917], [-0.52, -10.314, 17.177], [-0.592, -6.998, 16.986], [-0.63, -4.285, 16.913], [-3.546, -9.774, 19.367], [-3.526, -6.996, 19.213], [-3.514, -3.509, 19.055], [-3.525, -0.797, 19.081], [-0.566, -10.136, 19.393], [-0.427, -6.606, 19.088], [-0.49, -3.94, 18.993], [-0.52, -0.514, 19.045], [-2.184, -11.465, 19.219], [-1.919, -8.483, 19.039], [-2.115, -5.452, 19.02], [-1.846, -2.27, 19.245], [-4.963, -11.518, 19.334], [-5.194, -8.512, 19.09], [-4.877, -5.309, 19.026], [-5.215, -2.262, 19.112]]}}, {"contact_face": "(110)", "contact_strains_percent": [-0.6, -5.5], "area_angstrom2": 74.5, "formula": "Ga64Mo48N48O98", "electron_barrier_eV": 0.8, "hole_barrier_eV": 3.39, "interface_energy_J_per_m2": 0.44, "rough_electron_barriers_at_the_semiconductors_upper_and_lower_faces_from_the_field_in_its_middle_eV": [0.86, 0.74], "k_mesh": [4, 2, 1], "largest_force_eV_per_angstrom": 0.181, "relaxation_settled": true, "thickest_mixed_layer_angstrom": 0.1, "contact_atoms": 96, "contact_atoms_over_3.6_angstrom_from_the_semiconductors": 57, "structure_from_the_learned_potential": {"lattice_angstrom": [[-6.077, 0.0, 0.0], [0.0, -12.256, 0.0], [-0.357, 1.991, 37.0]], "species": ["Mo", "Mo", "N", "N", "Mo", "Mo", "Mo", "Mo", "N", "N", "N", "N", "N", "N", "Mo", "Mo", "Mo", "Mo", "N", "N", "N", "N", "Mo", "Mo", "Mo", "Mo", "N", "N", "N", "N", "Mo", "Mo", "Mo", "Mo", "N", "N", "O", "O", "O", "O", "O", "O", "Ga", "Ga", "Ga", "Ga", "O", "O", "O", "O", "Ga", "Ga", "Ga", "Ga", "O", "O", "O", "O", "O", "O", "O", "O", "Ga", "Ga", "Ga", "Ga", "O", "O", "O", "O", "Ga", "Ga", "Ga", "Ga", "O", "O", "O", "O", "O", "O", "O", "O", "Ga", "Ga", "Ga", "Ga", "O", "O", "O", "O", "Ga", "Ga", "Ga", "Ga", "O", "O", "O", "O", "O", "O", "O", "O", "Ga", "Ga", "Ga", "Ga", "O", "O", "O", "O", "Ga", "Ga", "Ga", "Ga", "O", "O", "O", "O", "O", "O", "O", "O", "Ga", "Ga", "Ga", "Ga", "O", "O", "O", "O", "Ga", "Ga", "Ga", "Ga", "O", "O", "O", "O", "O", "O", "O", "O", "Ga", "Ga", "Ga", "Ga", "O", "O", "O", "O", "Ga", "Ga", "Ga", "Ga", "O", "O", "O", "O", "O", "O", "O", "O", "Ga", "Ga", "Ga", "Ga", "O", "O", "O", "O", "Ga", "Ga", "Ga", "Ga", "O", "O", "O", "O", "O", "O", "O", "O", "Ga", "Ga", "Ga", "Ga", "O", "O", "O", "O", "Ga", "Ga", "Ga", "Ga", "O", "O", "O", "O", "N", "N", "Mo", "N", "Mo", "N", "Mo", "Mo", "N", "N", "Mo", "Mo", "Mo", "Mo", "Mo", "N", "Mo", "Mo", "Mo", "N", "N", "N", "N", "N", "N", "N", "N", "N", "N", "N", "Mo", "Mo", "Mo", "Mo", "Mo", "Mo", "Mo", "Mo", "Mo", "Mo", "Mo", "Mo", "N", "N", "N", "N", "N", "N", "Mo", "Mo", "Mo", "Mo", "Mo", "Mo", "N", "N", "N", "N", "N", "N"], "cartesian_positions_angstrom": [[-1.528, -8.687, -16.592], [-4.566, -8.709, -16.538], [-1.519, -2.548, -16.155], [-4.554, -2.466, -15.911], [-1.525, -4.704, -16.356], [-4.561, -4.709, -16.362], [-1.524, -0.404, -16.239], [-4.563, -0.352, -16.165], [-6.094, -6.165, -15.791], [-3.03, -6.165, -15.792], [-6.088, -11.25, -15.668], [-3.035, -11.252, -15.668], [-1.523, -8.746, -14.631], [-4.56, -8.714, -14.537], [-1.524, -6.503, -14.281], [-4.562, -6.497, -14.25], [-1.526, -10.874, -14.128], [-4.561, -10.802, -14.064], [-1.522, -4.487, -14.184], [-1.521, -0.662, -14.098], [-4.561, -4.474, -14.168], [-4.558, -0.595, -13.951], [-1.522, -2.591, -13.596], [-4.56, -2.56, -13.578], [-2.934, -8.772, -13.046], [-0.118, -8.769, -13.045], [-6.088, -6.785, -12.954], [-3.036, -6.787, -12.955], [-3.014, -10.726, -12.661], [-0.034, -10.722, -12.663], [-3.044, -4.828, -12.682], [-6.078, -4.827, -12.682], [-0.109, -0.461, -12.492], [-2.931, -0.466, -12.492], [-3.025, -2.665, -12.091], [-0.018, -2.662, -12.09], [-4.563, -8.593, -11.781], [-1.523, -8.546, -11.614], [-4.566, -0.222, -10.923], [-1.523, -0.215, -10.848], [-3.039, -5.505, -10.756], [-0.003, -5.505, -10.757], [-4.56, -8.999, -10.03], [-3.039, -2.763, -10.143], [-6.075, -2.763, -10.142], [-1.521, -9.048, -9.881], [-6.063, -10.051, -9.829], [-3.056, -10.051, -9.83], [-4.557, -3.633, -9.671], [-1.519, -3.629, -9.663], [-4.559, -5.567, -9.548], [-1.521, -5.559, -9.546], [-3.056, -11.901, -9.495], [-6.06, -11.902, -9.496], [-4.559, -7.522, -8.919], [-1.52, -7.518, -8.864], [-6.075, -1.432, -8.821], [-3.044, -1.432, -8.822], [-1.52, -11.653, -8.164], [-4.558, -11.661, -8.155], [-6.077, -5.501, -8.118], [-3.039, -5.501, -8.119], [-0.003, -7.368, -7.419], [-3.036, -7.367, -7.42], [-1.52, -1.286, -7.387], [-4.559, -1.29, -7.378], [-3.032, -9.316, -7.19], [-0.006, -9.316, -7.19], [-4.558, -3.172, -7.035], [-1.52, -3.17, -7.034], [-4.558, -10.302, -6.82], [-1.52, -10.319, -6.808], [-3.039, -4.179, -6.782], [-0.002, -4.179, -6.782], [-4.558, -7.068, -6.285], [-3.038, -0.877, -6.264], [-1.52, -7.053, -6.274], [-0.002, -0.877, -6.264], [-4.558, -10.755, -5.058], [-3.039, -4.673, -5.03], [-1.52, -10.764, -5.05], [-0.0, -4.673, -5.03], [-4.557, -7.505, -4.484], [-3.038, -1.377, -4.484], [-1.519, -7.505, -4.484], [0.0, -1.377, -4.484], [-4.557, -2.371, -4.196], [-3.038, -8.498, -4.196], [-1.519, -2.371, -4.196], [0.0, -8.498, -4.196], [-4.557, -4.28, -3.866], [-3.038, -10.408, -3.866], [-1.519, -4.28, -3.866], [0.0, -10.408, -3.866], [-4.557, -6.171, -3.178], [-3.038, -0.043, -3.178], [-1.519, -6.171, -3.178], [0.0, -0.043, -3.178], [-4.557, -10.242, -2.462], [-3.038, -4.115, -2.462], [-1.519, -10.242, -2.462], [0.0, -4.115, -2.462], [-4.557, -12.133, -1.775], [-3.038, -6.005, -1.775], [-1.519, -12.133, -1.775], [0.0, -6.005, -1.775], [-4.557, -1.787, -1.445], [-3.038, -7.915, -1.445], [-1.519, -1.787, -1.445], [0.0, -7.915, -1.445], [-4.557, -8.908, -1.156], [-3.038, -2.78, -1.156], [-1.519, -8.908, -1.156], [0.0, -2.78, -1.156], [-4.557, -5.652, -0.616], [-3.038, -11.78, -0.616], [-1.519, -5.652, -0.616], [0.0, -11.78, -0.616], [-4.557, -9.376, 0.616], [-3.038, -3.248, 0.616], [-1.519, -9.376, 0.616], [0.0, -3.248, 0.616], [-4.557, -6.119, 1.156], [-3.038, -12.247, 1.156], [-1.519, -6.119, 1.156], [0.0, -12.247, 1.156], [-4.557, -0.985, 1.445], [-3.038, -7.113, 1.445], [-1.519, -0.985, 1.445], [0.0, -7.113, 1.445], [-4.557, -2.894, 1.775], [-3.038, -9.022, 1.775], [-1.519, -2.894, 1.775], [0.0, -9.022, 1.775], [-4.557, -4.785, 2.462], [-3.038, -10.913, 2.462], [-1.519, -4.785, 2.462], [0.0, -10.913, 2.462], [-4.557, -8.857, 3.178], [-3.038, -2.729, 3.178], [-1.519, -8.857, 3.178], [0.0, -2.729, 3.178], [-4.557, -10.747, 3.866], [-3.038, -4.619, 3.866], [-1.519, -10.747, 3.866], [0.0, -4.619, 3.866], [-4.557, -0.401, 4.196], [-3.038, -6.529, 4.196], [-1.519, -0.401, 4.196], [0.0, -6.529, 4.196], [-4.557, -7.522, 4.484], [-3.038, -1.394, 4.484], [-1.519, -7.522, 4.484], [0.0, -1.394, 4.484], [-4.558, -4.216, 5.011], [-3.038, -10.388, 5.044], [-1.52, -4.217, 5.012], [-0.001, -10.388, 5.048], [-4.545, -8.023, 6.253], [-3.054, -1.8, 6.308], [-1.505, -8.022, 6.253], [-0.014, -1.8, 6.308], [-1.524, -4.717, 6.757], [-4.562, -4.716, 6.755], [-3.036, -10.886, 6.796], [-0.003, -10.885, 6.802], [-0.005, -5.722, 6.996], [-3.044, -5.726, 6.995], [-1.521, -11.841, 7.163], [-4.559, -11.836, 7.164], [0.005, -7.601, 7.366], [-3.028, -7.605, 7.367], [-1.539, -1.486, 7.482], [-4.576, -1.484, 7.483], [-1.575, -3.398, 8.073], [-4.611, -3.399, 8.073], [-2.987, -9.515, 8.112], [-6.038, -9.517, 8.13], [-4.659, -7.513, 8.783], [-1.61, -7.513, 8.797], [-3.1, -1.376, 8.992], [-0.064, -1.374, 8.995], [-4.436, -9.351, 9.354], [-1.392, -9.32, 9.425], [-0.119, -3.364, 9.456], [-3.155, -3.369, 9.455], [-0.146, -5.324, 9.621], [-3.173, -5.331, 9.62], [-1.511, -11.139, 9.814], [-4.55, -11.152, 9.811], [-4.696, -6.182, 10.116], [-1.652, -6.191, 10.149], [-3.049, 0.032, 10.323], [-0.014, 0.033, 10.326], [-1.663, -3.489, 10.646], [-4.7, -3.482, 10.643], [-3.458, -8.475, 10.881], [-0.455, -8.427, 10.998], [-4.852, -6.122, 12.088], [-1.843, -6.123, 12.128], [-2.01, -8.306, 12.457], [-1.936, -10.294, 12.43], [-4.845, -8.295, 12.468], [-4.949, -10.287, 12.437], [-1.836, -3.977, 12.577], [-4.872, -3.981, 12.569], [-1.882, -1.977, 12.574], [-4.922, -1.976, 12.583], [-1.912, -0.019, 12.762], [-4.954, -0.014, 12.768], [-0.311, -6.095, 13.617], [-3.402, -6.098, 13.639], [-0.399, -10.148, 13.84], [-0.39, -8.108, 13.958], [-3.431, -10.166, 13.881], [-0.364, -2.03, 13.964], [-3.397, -2.032, 13.962], [-3.433, -8.109, 14.102], [-0.335, -4.088, 14.083], [-3.386, -4.091, 14.085], [-3.35, -12.208, 14.279], [-0.333, -12.197, 14.277], [-1.862, -6.002, 15.303], [-4.904, -6.019, 15.318], [-4.938, -10.088, 15.454], [-1.895, -10.086, 15.456], [-4.913, -1.913, 15.515], [-1.876, -1.944, 15.518], [-0.377, -8.871, 16.212], [-0.345, -4.792, 16.115], [-3.392, -4.791, 16.121], [-3.415, -8.864, 16.223], [-0.375, -0.67, 16.34], [-3.365, -0.668, 16.341], [-1.886, -10.822, 17.406], [-1.873, -6.745, 17.22], [-1.877, -2.653, 17.39], [-4.93, -10.807, 17.4], [-4.919, -6.744, 17.229], [-4.915, -2.661, 17.364], [-4.918, -4.678, 17.657], [-4.916, -0.571, 17.803], [-4.934, -8.745, 17.734], [-1.875, -4.679, 17.65], [-1.878, -0.574, 17.877], [-1.895, -8.749, 17.733], [-0.363, -8.739, 19.389], [-0.355, -4.718, 19.305], [-0.227, -0.622, 19.511], [-3.408, -8.739, 19.389], [-3.408, -4.719, 19.304], [-3.529, -0.625, 19.512], [-3.405, -2.621, 19.052], [-3.424, -10.826, 19.17], [-3.421, -6.734, 18.877], [-0.358, -2.62, 19.055], [-0.341, -10.825, 19.17], [-0.356, -6.733, 18.878]]}, "structure_relaxed_in_r2scan": {"lattice_angstrom": [[-6.077, 0.0, 0.0], [0.0, -12.256, 0.0], [-0.297, 1.814, 37.104]], "species": ["Mo", "Mo", "N", "N", "Mo", "Mo", "Mo", "Mo", "N", "N", "N", "N", "N", "N", "Mo", "Mo", "Mo", "Mo", "N", "N", "N", "N", "Mo", "Mo", "Mo", "Mo", "N", "N", "N", "N", "Mo", "Mo", "Mo", "Mo", "N", "N", "O", "O", "O", "O", "O", "O", "Ga", "Ga", "Ga", "Ga", "O", "O", "O", "O", "Ga", "Ga", "Ga", "Ga", "O", "O", "O", "O", "O", "O", "O", "O", "Ga", "Ga", "Ga", "Ga", "O", "O", "O", "O", "Ga", "Ga", "Ga", "Ga", "O", "O", "O", "O", "O", "O", "O", "O", "Ga", "Ga", "Ga", "Ga", "O", "O", "O", "O", "Ga", "Ga", "Ga", "Ga", "O", "O", "O", "O", "O", "O", "O", "O", "Ga", "Ga", "Ga", "Ga", "O", "O", "O", "O", "Ga", "Ga", "Ga", "Ga", "O", "O", "O", "O", "O", "O", "O", "O", "Ga", "Ga", "Ga", "Ga", "O", "O", "O", "O", "Ga", "Ga", "Ga", "Ga", "O", "O", "O", "O", "O", "O", "O", "O", "Ga", "Ga", "Ga", "Ga", "O", "O", "O", "O", "Ga", "Ga", "Ga", "Ga", "O", "O", "O", "O", "O", "O", "O", "O", "Ga", "Ga", "Ga", "Ga", "O", "O", "O", "O", "Ga", "Ga", "Ga", "Ga", "O", "O", "O", "O", "O", "O", "O", "O", "Ga", "Ga", "Ga", "Ga", "O", "O", "O", "O", "Ga", "Ga", "Ga", "Ga", "O", "O", "O", "O", "N", "N", "Mo", "N", "Mo", "N", "Mo", "Mo", "N", "N", "Mo", "Mo", "Mo", "Mo", "Mo", "N", "Mo", "Mo", "Mo", "N", "N", "N", "N", "N", "N", "N", "N", "N", "N", "N", "Mo", "Mo", "Mo", "Mo", "Mo", "Mo", "Mo", "Mo", "Mo", "Mo", "Mo", "Mo", "N", "N", "N", "N", "N", "N", "Mo", "Mo", "Mo", "Mo", "Mo", "Mo", "N", "N", "N", "N", "N", "N"], "cartesian_positions_angstrom": [[-1.52, -8.52, -16.677], [-4.556, -8.494, -16.601], [-1.51, -2.387, -16.563], [-4.558, -2.205, -16.163], [-1.517, -4.462, -16.493], [-4.559, -4.182, -16.064], [-1.518, -0.338, -16.347], [-4.556, -0.189, -16.222], [-6.01, -5.724, -15.878], [-3.103, -5.719, -15.88], [-6.125, -11.183, -15.763], [-2.989, -11.184, -15.763], [-1.52, -8.464, -14.764], [-4.557, -8.458, -14.663], [-1.519, -6.084, -14.328], [-4.558, -6.147, -14.22], [-1.518, -10.644, -14.28], [-4.558, -10.6, -14.184], [-1.518, -4.116, -14.264], [-1.519, -0.58, -14.131], [-4.556, -4.131, -13.992], [-4.556, -0.479, -14.031], [-1.519, -2.467, -13.216], [-4.557, -2.299, -13.212], [-2.915, -8.726, -13.241], [-0.123, -8.725, -13.241], [-6.136, -6.689, -13.181], [-2.979, -6.688, -13.181], [-3.023, -10.702, -12.849], [-0.014, -10.702, -12.848], [-3.029, -4.748, -12.644], [-6.085, -4.749, -12.644], [-0.087, -0.43, -12.52], [-2.949, -0.43, -12.52], [-3.024, -2.581, -11.839], [-0.013, -2.581, -11.84], [-4.557, -8.489, -11.922], [-1.519, -8.495, -11.754], [-4.558, -0.035, -10.831], [-1.518, -0.05, -10.841], [-3.04, -5.579, -10.755], [0.003, -5.578, -10.754], [-4.558, -8.949, -10.178], [-3.037, -2.808, -9.973], [-6.077, -2.809, -9.974], [-1.519, -8.998, -10.025], [-6.058, -9.972, -9.845], [-3.057, -9.971, -9.844], [-4.557, -3.696, -9.545], [-1.519, -3.7, -9.543], [-4.557, -5.62, -9.561], [-1.519, -5.617, -9.561], [-3.061, -11.838, -9.531], [-6.054, -11.838, -9.53], [-4.557, -7.531, -8.937], [-1.519, -7.522, -8.888], [-6.076, -1.389, -8.772], [-3.038, -1.389, -8.772], [-1.519, -11.622, -8.159], [-4.557, -11.633, -8.133], [-6.074, -5.522, -8.084], [-3.04, -5.522, -8.084], [-0.001, -7.372, -7.433], [-3.037, -7.372, -7.433], [-1.519, -1.238, -7.382], [-4.557, -1.241, -7.37], [-3.033, -9.297, -7.144], [-0.005, -9.297, -7.144], [-4.558, -3.139, -6.976], [-1.519, -3.139, -6.977], [-4.557, -10.28, -6.825], [-1.519, -10.295, -6.819], [-3.038, -4.172, -6.791], [-0.001, -4.172, -6.791], [-4.557, -7.083, -6.275], [-3.035, -0.849, -6.236], [-1.519, -7.071, -6.266], [-0.003, -0.849, -6.236], [-4.557, -10.735, -5.044], [-3.039, -4.656, -5.017], [-1.519, -10.743, -5.04], [0.001, -4.656, -5.017], [-4.557, -7.505, -4.484], [-3.038, -1.377, -4.484], [-1.519, -7.505, -4.484], [0.0, -1.377, -4.484], [-4.557, -2.371, -4.196], [-3.038, -8.498, -4.196], [-1.519, -2.371, -4.196], [0.0, -8.498, -4.196], [-4.557, -4.28, -3.866], [-3.038, -10.408, -3.866], [-1.519, -4.28, -3.866], [0.0, -10.408, -3.866], [-4.557, -6.171, -3.178], [-3.038, -0.043, -3.178], [-1.519, -6.171, -3.178], [0.0, -0.043, -3.178], [-4.557, -10.242, -2.462], [-3.038, -4.115, -2.462], [-1.519, -10.242, -2.462], [0.0, -4.115, -2.462], [-4.557, -12.133, -1.775], [-3.038, -6.005, -1.775], [-1.519, -12.133, -1.775], [0.0, -6.005, -1.775], [-4.557, -1.787, -1.445], [-3.038, -7.915, -1.445], [-1.519, -1.787, -1.445], [0.0, -7.915, -1.445], [-4.557, -8.908, -1.156], [-3.038, -2.78, -1.156], [-1.519, -8.908, -1.156], [0.0, -2.78, -1.156], [-4.557, -5.652, -0.616], [-3.038, -11.78, -0.616], [-1.519, -5.652, -0.616], [0.0, -11.78, -0.616], [-4.557, -9.376, 0.616], [-3.038, -3.248, 0.616], [-1.519, -9.376, 0.616], [0.0, -3.248, 0.616], [-4.557, -6.119, 1.156], [-3.038, -12.247, 1.156], [-1.519, -6.119, 1.156], [0.0, -12.247, 1.156], [-4.557, -0.985, 1.445], [-3.038, -7.113, 1.445], [-1.519, -0.985, 1.445], [0.0, -7.113, 1.445], [-4.557, -2.894, 1.775], [-3.038, -9.022, 1.775], [-1.519, -2.894, 1.775], [0.0, -9.022, 1.775], [-4.557, -4.785, 2.462], [-3.038, -10.913, 2.462], [-1.519, -4.785, 2.462], [0.0, -10.913, 2.462], [-4.557, -8.857, 3.178], [-3.038, -2.729, 3.178], [-1.519, -8.857, 3.178], [0.0, -2.729, 3.178], [-4.557, -10.747, 3.866], [-3.038, -4.619, 3.866], [-1.519, -10.747, 3.866], [0.0, -4.619, 3.866], [-4.557, -0.401, 4.196], [-3.038, -6.529, 4.196], [-1.519, -0.401, 4.196], [0.0, -6.529, 4.196], [-4.557, -7.522, 4.484], [-3.038, -1.394, 4.484], [-1.519, -7.522, 4.484], [0.0, -1.394, 4.484], [-4.558, -4.238, 4.996], [-3.04, -10.401, 5.033], [-1.52, -4.241, 5.001], [0.001, -10.402, 5.037], [-4.547, -8.017, 6.246], [-3.057, -1.811, 6.282], [-1.505, -8.016, 6.251], [-0.013, -1.811, 6.286], [-1.527, -4.752, 6.754], [-4.564, -4.746, 6.746], [-3.039, -10.882, 6.803], [-0.002, -10.884, 6.809], [-0.005, -5.746, 6.975], [-3.047, -5.749, 6.973], [-1.522, -11.854, 7.098], [-4.559, -11.847, 7.136], [0.009, -7.615, 7.393], [-3.03, -7.619, 7.395], [-1.542, -1.499, 7.468], [-4.579, -1.503, 7.479], [-1.566, -3.418, 8.041], [-4.601, -3.423, 8.039], [-3.006, -9.513, 8.102], [-6.02, -9.52, 8.125], [-4.636, -7.516, 8.794], [-1.593, -7.509, 8.806], [-3.093, -1.39, 8.922], [-0.064, -1.389, 8.934], [-4.414, -9.358, 9.389], [-1.354, -9.297, 9.452], [-0.104, -3.395, 9.43], [-3.114, -3.406, 9.425], [-0.124, -5.348, 9.619], [-3.113, -5.358, 9.62], [-1.548, -11.117, 9.716], [-4.59, -11.166, 9.85], [-4.655, -6.161, 10.132], [-1.609, -6.204, 10.234], [-3.048, 0.024, 10.279], [-0.1, 0.031, 10.293], [-1.624, -3.478, 10.616], [-4.657, -3.502, 10.567], [-3.439, -8.477, 10.901], [-0.436, -8.433, 11.003], [-4.808, -6.132, 12.08], [-1.799, -6.176, 12.214], [-1.996, -8.347, 12.496], [-1.896, -10.318, 12.358], [-4.774, -8.293, 12.538], [-4.872, -10.275, 12.579], [-1.786, -3.859, 12.586], [-4.808, -3.823, 12.522], [-1.799, -1.942, 12.547], [-4.844, -1.884, 12.405], [-1.846, -0.024, 12.671], [-4.89, 0.022, 12.735], [-0.158, -6.175, 13.631], [-3.468, -6.165, 13.674], [-0.47, -10.154, 13.875], [-0.358, -8.13, 14.042], [-3.251, -10.161, 13.934], [-0.21, -2.093, 13.917], [-3.4, -2.082, 13.921], [-3.354, -8.119, 14.198], [-0.256, -4.164, 14.06], [-3.356, -4.161, 14.058], [-3.31, -12.228, 14.221], [-0.239, -12.214, 14.243], [-1.819, -5.97, 15.334], [-4.852, -6.047, 15.371], [-4.87, -10.003, 15.488], [-1.817, -10.088, 15.522], [-4.838, -1.893, 15.472], [-1.802, -1.866, 15.396], [-0.317, -8.855, 16.241], [-0.294, -4.799, 16.108], [-3.343, -4.788, 16.121], [-3.329, -8.844, 16.265], [-0.264, -0.659, 16.221], [-3.321, -0.659, 16.223], [-1.813, -10.849, 17.428], [-1.819, -6.742, 17.267], [-1.804, -2.671, 17.259], [-4.86, -10.826, 17.393], [-4.859, -6.755, 17.295], [-4.844, -2.676, 17.334], [-4.854, -4.682, 17.682], [-4.831, -0.598, 17.7], [-4.856, -8.742, 17.782], [-1.814, -4.692, 17.632], [-1.798, -0.586, 17.696], [-1.81, -8.752, 17.796], [-0.291, -8.738, 19.428], [-0.267, -4.65, 19.352], [-0.092, -0.721, 19.38], [-3.34, -8.738, 19.428], [-3.36, -4.651, 19.352], [-3.53, -0.723, 19.392], [-3.184, -2.651, 18.829], [-3.336, -10.837, 19.137], [-3.346, -6.698, 18.934], [-0.432, -2.654, 18.828], [-0.288, -10.836, 19.13], [-0.285, -6.697, 18.937]]}}, {"contact_face": "(100)", "contact_strains_percent": [6.2, -6.3], "area_angstrom2": 55.9, "formula": "Ga48Mo41N42O72", "electron_barrier_eV": 0.55, "hole_barrier_eV": 3.64, "interface_energy_J_per_m2": 1.04, "rough_electron_barriers_at_the_semiconductors_upper_and_lower_faces_from_the_field_in_its_middle_eV": [0.36, 0.74], "k_mesh": [4, 4, 1], "largest_force_eV_per_angstrom": 0.454, "relaxation_settled": false, "thickest_mixed_layer_angstrom": 0.0, "contact_atoms": 83, "contact_atoms_over_3.6_angstrom_from_the_semiconductors": 60, "structure_from_the_learned_potential": {"lattice_angstrom": [[-1.519, 6.128, 0.0], [-9.115, 0.0, 0.0], [-0.76, 2.947, 38.519]], "species": ["N", "N", "N", "N", "N", "Mo", "Mo", "Mo", "Mo", "Mo", "Mo", "N", "N", "Mo", "N", "N", "Mo", "N", "Mo", "Mo", "Mo", "N", "N", "O", "O", "O", "Ga", "Ga", "O", "O", "Ga", "O", "Ga", "Ga", "Ga", "O", "O", "O", "O", "O", "O", "Ga", "Ga", "Ga", "O", "O", "O", "Ga", "Ga", "Ga", "O", "O", "O", "O", "O", "O", "Ga", "Ga", "Ga", "O", "O", "O", "Ga", "Ga", "Ga", "O", "O", "O", "O", "O", "O", "Ga", "Ga", "Ga", "O", "O", "O", "Ga", "Ga", "Ga", "O", "O", "O", "O", "O", "O", "Ga", "Ga", "Ga", "O", "O", "O", "Ga", "Ga", "Ga", "O", "O", "O", "O", "O", "O", "Ga", "Ga", "Ga", "O", "O", "O", "Ga", "Ga", "Ga", "O", "O", "O", "O", "O", "O", "Ga", "Ga", "Ga", "O", "O", "O", "Ga", "Ga", "Ga", "O", "O", "O", "O", "O", "O", "Ga", "Ga", "Ga", "O", "O", "Ga", "O", "Ga", "Ga", "O", "O", "O", "N", "N", "N", "Mo", "Mo", "Mo", "Mo", "N", "N", "N", "Mo", "Mo", "N", "Mo", "Mo", "Mo", "Mo", "Mo", "N", "N", "Mo", "N", "N", "N", "N", "N", "N", "N", "N", "N", "Mo", "Mo", "Mo", "Mo", "Mo", "Mo", "N", "N", "N", "N", "N", "N", "Mo", "Mo", "Mo", "Mo", "Mo", "Mo", "N", "N", "N", "N", "N", "N", "Mo", "Mo", "Mo", "Mo", "Mo", "Mo"], "cartesian_positions_angstrom": [[-2.296, 2.505, -14.738], [-5.645, 4.462, -14.994], [-7.92, 0.08, -14.837], [-8.388, 3.376, -14.684], [-2.929, 5.648, -14.749], [-0.441, 1.434, -14.825], [-7.446, 5.312, -15.007], [-6.824, 1.778, -14.782], [-1.299, 4.321, -14.552], [-3.392, 0.254, -14.787], [-3.892, 3.714, -14.315], [-4.784, 1.832, -14.547], [-3.088, 0.624, -12.814], [-8.639, 3.209, -12.664], [-6.866, 1.752, -12.751], [-7.544, 5.113, -12.888], [-2.22, 2.584, -12.634], [-0.406, 1.302, -12.729], [-5.095, 0.642, -12.739], [-9.41, 6.041, -12.532], [-2.865, 5.433, -12.525], [-3.986, 3.692, -12.24], [-1.177, 4.15, -11.685], [-4.701, 0.243, -10.795], [-7.657, 0.145, -10.622], [-3.026, 5.998, -10.607], [-4.5, 3.373, -10.362], [-7.579, 3.39, -10.266], [-2.89, 2.332, -10.213], [-6.024, 2.419, -9.948], [-1.389, 3.419, -9.928], [-9.075, 2.311, -9.726], [-3.08, 0.398, -9.623], [-6.1, 0.501, -9.478], [-9.161, 0.443, -9.421], [-4.599, 4.644, -8.971], [-7.6, 4.692, -8.87], [-1.513, 4.714, -8.676], [-4.522, 0.624, -8.188], [-1.565, 0.615, -8.113], [-7.57, 0.625, -8.086], [-6.08, 4.806, -7.501], [-3.051, 4.862, -7.378], [-9.093, 4.872, -7.355], [-3.041, 2.926, -7.216], [-6.072, 2.913, -7.147], [-9.129, 2.954, -7.073], [-4.55, 1.932, -6.826], [-1.53, 1.946, -6.79], [-7.604, 1.968, -6.782], [-1.528, 5.251, -6.236], [-7.556, 5.207, -6.276], [-4.583, 5.18, -6.299], [-7.594, 1.477, -5.029], [-4.551, 1.485, -5.054], [-1.531, 1.482, -5.032], [-1.519, 4.751, -4.484], [-7.596, 4.751, -4.484], [-4.557, 4.751, -4.484], [-9.115, 3.757, -4.196], [-6.076, 3.757, -4.196], [-3.038, 3.757, -4.196], [-9.115, 1.848, -3.866], [-6.076, 1.848, -3.866], [-3.038, 1.848, -3.866], [-1.519, 6.085, -3.178], [-7.596, 6.085, -3.178], [-4.557, 6.085, -3.178], [-7.596, 2.013, -2.462], [-4.557, 2.013, -2.462], [-1.519, 2.013, -2.462], [-7.596, 0.123, -1.775], [-4.557, 0.123, -1.775], [-1.519, 0.123, -1.775], [-9.115, 4.341, -1.445], [-6.076, 4.341, -1.445], [-3.038, 4.341, -1.445], [-7.596, 3.348, -1.156], [-4.557, 3.348, -1.156], [-1.519, 3.348, -1.156], [-9.115, 0.476, -0.616], [-6.076, 0.476, -0.616], [-3.038, 0.476, -0.616], [-7.596, 2.88, 0.616], [-4.557, 2.88, 0.616], [-1.519, 2.88, 0.616], [-9.115, 0.008, 1.156], [-6.076, 0.008, 1.156], [-3.038, 0.008, 1.156], [-9.115, 5.143, 1.445], [-6.076, 5.143, 1.445], [-3.038, 5.143, 1.445], [-9.115, 3.233, 1.775], [-6.076, 3.233, 1.775], [-3.038, 3.233, 1.775], [-9.115, 1.343, 2.462], [-6.076, 1.343, 2.462], [-3.038, 1.343, 2.462], [-7.596, 3.399, 3.178], [-4.557, 3.399, 3.178], [-1.519, 3.399, 3.178], [-7.596, 1.509, 3.866], [-4.557, 1.509, 3.866], [-1.519, 1.509, 3.866], [-9.115, 5.727, 4.196], [-6.076, 5.727, 4.196], [-3.038, 5.727, 4.196], [-7.596, 4.734, 4.484], [-4.557, 4.734, 4.484], [-1.519, 4.734, 4.484], [-9.118, 1.875, 5.038], [-6.076, 1.881, 5.041], [-3.036, 1.871, 5.049], [-7.591, 4.263, 6.265], [-4.551, 4.285, 6.279], [-1.524, 4.278, 6.272], [-9.11, 1.411, 6.794], [-3.036, 1.42, 6.813], [-6.072, 1.418, 6.802], [-7.59, 0.428, 7.129], [-4.553, 0.436, 7.15], [-1.515, 0.45, 7.21], [-9.108, 4.637, 7.398], [-6.076, 4.651, 7.406], [-3.04, 4.648, 7.418], [-9.134, 2.725, 8.128], [-6.065, 2.75, 8.132], [-3.041, 2.736, 8.159], [-1.521, 4.822, 8.794], [-7.59, 4.819, 8.8], [-4.551, 4.822, 8.84], [-7.532, 2.922, 9.491], [-1.529, 2.91, 9.486], [-4.569, 2.936, 9.573], [-7.6, 1.022, 9.908], [-4.605, 1.032, 9.964], [-10.632, 6.119, 10.1], [-1.579, 1.015, 10.188], [-4.662, 6.06, 10.208], [-7.628, 6.094, 10.157], [-9.087, 3.324, 10.599], [-2.998, 3.337, 10.691], [-6.059, 3.364, 10.72], [-1.571, 5.547, 11.918], [-7.623, 5.358, 11.953], [-4.782, 5.601, 12.087], [-8.776, 3.622, 12.483], [-2.924, 3.666, 12.652], [-1.563, 0.456, 12.674], [-6.132, 3.92, 12.729], [-1.356, 2.492, 12.952], [-4.372, 2.481, 13.069], [-7.478, 2.22, 12.975], [-4.983, 0.472, 13.176], [-9.203, 6.127, 13.27], [-2.97, 5.092, 14.129], [-1.278, 3.736, 14.725], [-6.812, 2.052, 14.876], [-7.647, 4.73, 15.0], [-4.229, 2.539, 15.277], [-4.673, 5.878, 14.948], [-9.434, 5.778, 15.211], [-5.681, 3.988, 14.92], [-0.664, 0.631, 15.152], [-5.207, 0.676, 15.21], [-2.31, 1.844, 15.348], [-8.656, 2.748, 15.382], [-0.531, 1.058, 17.45], [-1.304, 3.938, 16.969], [-3.859, 3.483, 17.086], [-6.969, 1.682, 17.242], [-4.714, 6.048, 17.113], [-7.444, 4.833, 17.207], [-2.834, 5.176, 17.484], [-2.598, 1.868, 17.395], [-5.06, 0.737, 17.432], [-9.369, 5.717, 17.423], [-5.891, 3.421, 17.371], [-8.689, 2.886, 17.455], [-2.272, 2.17, 19.48], [-2.891, 5.454, 19.564], [-5.665, 4.328, 19.414], [-8.329, 3.333, 19.566], [-4.836, 1.575, 19.407], [-9.417, 6.091, 19.524], [-4.884, 6.246, 19.345], [-3.896, 3.41, 19.289], [-6.882, 1.806, 19.455], [-0.462, 1.238, 19.604], [-7.464, 5.247, 19.405], [-1.211, 4.06, 19.292], [-3.933, 3.136, 21.441], [-4.7, 6.319, 21.52], [-7.411, 5.171, 21.538], [-1.081, 4.067, 21.44], [-6.457, 2.556, 21.373], [-0.44, 0.895, 21.789], [-5.18, 0.941, 21.406], [-5.591, 4.316, 21.876], [-8.517, 2.67, 21.548], [-2.133, 2.056, 21.555], [-9.266, 5.947, 21.81], [-3.008, 4.958, 21.787]]}, "structure_relaxed_in_r2scan": {"lattice_angstrom": [[-1.519, 6.128, 0.0], [-9.115, 0.0, 0.0], [-1.014, 2.927, 38.537]], "species": ["N", "N", "N", "N", "N", "Mo", "Mo", "Mo", "Mo", "Mo", "Mo", "N", "N", "Mo", "N", "N", "Mo", "N", "Mo", "Mo", "Mo", "N", "N", "O", "O", "O", "Ga", "Ga", "O", "O", "Ga", "O", "Ga", "Ga", "Ga", "O", "O", "O", "O", "O", "O", "Ga", "Ga", "Ga", "O", "O", "O", "Ga", "Ga", "Ga", "O", "O", "O", "O", "O", "O", "Ga", "Ga", "Ga", "O", "O", "O", "Ga", "Ga", "Ga", "O", "O", "O", "O", "O", "O", "Ga", "Ga", "Ga", "O", "O", "O", "Ga", "Ga", "Ga", "O", "O", "O", "O", "O", "O", "Ga", "Ga", "Ga", "O", "O", "O", "Ga", "Ga", "Ga", "O", "O", "O", "O", "O", "O", "Ga", "Ga", "Ga", "O", "O", "O", "Ga", "Ga", "Ga", "O", "O", "O", "O", "O", "O", "Ga", "Ga", "Ga", "O", "O", "O", "Ga", "Ga", "Ga", "O", "O", "O", "O", "O", "O", "Ga", "Ga", "Ga", "O", "O", "Ga", "O", "Ga", "Ga", "O", "O", "O", "N", "N", "N", "Mo", "Mo", "Mo", "Mo", "N", "N", "N", "Mo", "Mo", "N", "Mo", "Mo", "Mo", "Mo", "Mo", "N", "N", "Mo", "N", "N", "N", "N", "N", "N", "N", "N", "N", "Mo", "Mo", "Mo", "Mo", "Mo", "Mo", "N", "N", "N", "N", "N", "N", "Mo", "Mo", "Mo", "Mo", "Mo", "Mo", "N", "N", "N", "N", "N", "N", "Mo", "Mo", "Mo", "Mo", "Mo", "Mo"], "cartesian_positions_angstrom": [[-2.282, 2.701, -14.726], [-5.664, 4.535, -15.044], [-7.936, 0.27, -14.614], [-8.291, 3.433, -14.909], [-2.854, 5.561, -14.824], [-0.401, 1.661, -14.811], [-7.464, 5.432, -14.955], [-6.714, 1.873, -14.756], [-1.1, 4.343, -14.575], [-3.28, 0.275, -14.816], [-3.945, 3.811, -14.25], [-4.707, 1.866, -14.579], [-3.022, 0.702, -12.847], [-8.49, 3.229, -12.766], [-6.739, 1.846, -12.741], [-7.544, 5.154, -12.843], [-2.27, 2.69, -12.637], [-0.378, 1.355, -12.722], [-5.049, 0.685, -12.75], [-9.411, 6.034, -12.482], [-2.849, 5.547, -12.544], [-3.986, 3.774, -12.17], [-1.146, 4.129, -11.717], [-4.666, 0.238, -10.766], [-7.659, 0.189, -10.589], [-3.014, 6.057, -10.608], [-4.51, 3.385, -10.332], [-7.599, 3.355, -10.269], [-2.892, 2.348, -10.196], [-6.02, 2.43, -9.881], [-1.379, 3.43, -9.944], [-9.086, 2.335, -9.62], [-3.076, 0.417, -9.624], [-6.078, 0.513, -9.477], [-9.162, 0.474, -9.396], [-4.586, 4.662, -8.918], [-7.594, 4.709, -8.847], [-1.51, 4.732, -8.678], [-4.519, 0.619, -8.164], [-1.575, 0.62, -8.092], [-7.562, 0.629, -8.057], [-6.081, 4.817, -7.495], [-3.055, 4.874, -7.386], [-9.087, 4.886, -7.363], [-3.042, 2.938, -7.179], [-6.071, 2.93, -7.101], [-9.125, 2.976, -7.005], [-4.552, 1.937, -6.827], [-1.525, 1.96, -6.792], [-7.602, 1.979, -6.784], [-1.531, 5.259, -6.227], [-7.555, 5.223, -6.257], [-4.582, 5.186, -6.28], [-7.592, 1.493, -5.013], [-4.551, 1.497, -5.039], [-1.53, 1.491, -5.02], [-1.519, 4.751, -4.484], [-7.596, 4.751, -4.484], [-4.557, 4.751, -4.484], [-9.115, 3.757, -4.196], [-6.076, 3.757, -4.196], [-3.038, 3.757, -4.196], [-9.115, 1.848, -3.866], [-6.076, 1.848, -3.866], [-3.038, 1.848, -3.866], [-1.519, 6.085, -3.178], [-7.596, 6.085, -3.178], [-4.557, 6.085, -3.178], [-7.596, 2.013, -2.462], [-4.557, 2.013, -2.462], [-1.519, 2.013, -2.462], [-7.596, 0.123, -1.775], [-4.557, 0.123, -1.775], [-1.519, 0.123, -1.775], [-9.115, 4.341, -1.445], [-6.076, 4.341, -1.445], [-3.038, 4.341, -1.445], [-7.596, 3.348, -1.156], [-4.557, 3.348, -1.156], [-1.519, 3.348, -1.156], [-9.115, 0.476, -0.616], [-6.076, 0.476, -0.616], [-3.038, 0.476, -0.616], [-7.596, 2.88, 0.616], [-4.557, 2.88, 0.616], [-1.519, 2.88, 0.616], [-9.115, 0.008, 1.156], [-6.076, 0.008, 1.156], [-3.038, 0.008, 1.156], [-9.115, 5.143, 1.445], [-6.076, 5.143, 1.445], [-3.038, 5.143, 1.445], [-9.115, 3.233, 1.775], [-6.076, 3.233, 1.775], [-3.038, 3.233, 1.775], [-9.115, 1.343, 2.462], [-6.076, 1.343, 2.462], [-3.038, 1.343, 2.462], [-7.596, 3.399, 3.178], [-4.557, 3.399, 3.178], [-1.519, 3.399, 3.178], [-7.596, 1.509, 3.866], [-4.557, 1.509, 3.866], [-1.519, 1.509, 3.866], [-9.115, 5.727, 4.196], [-6.076, 5.727, 4.196], [-3.038, 5.727, 4.196], [-7.596, 4.734, 4.484], [-4.557, 4.734, 4.484], [-1.519, 4.734, 4.484], [-9.119, 1.862, 5.02], [-6.077, 1.864, 5.029], [-3.037, 1.858, 5.03], [-7.597, 4.251, 6.253], [-4.564, 4.263, 6.259], [-1.534, 4.269, 6.253], [-9.124, 1.405, 6.795], [-3.044, 1.417, 6.812], [-6.083, 1.414, 6.81], [-7.601, 0.415, 7.094], [-4.563, 0.426, 7.122], [-1.529, 0.428, 7.161], [-9.124, 4.62, 7.399], [-6.082, 4.633, 7.407], [-3.053, 4.627, 7.414], [-9.15, 2.731, 8.103], [-6.081, 2.737, 8.142], [-3.048, 2.738, 8.134], [-1.547, 4.818, 8.771], [-7.606, 4.804, 8.759], [-4.577, 4.807, 8.788], [-7.564, 2.906, 9.507], [-1.569, 2.909, 9.51], [-4.588, 2.929, 9.617], [-7.634, 1.002, 9.914], [-4.605, 1.008, 10.017], [-10.668, 6.1, 10.108], [-1.591, 1.019, 10.16], [-4.641, 6.041, 10.168], [-7.646, 6.084, 10.114], [-9.116, 3.342, 10.55], [-3.042, 3.329, 10.657], [-6.106, 3.398, 10.708], [-1.672, 5.505, 11.912], [-7.663, 5.437, 11.913], [-4.593, 5.447, 11.965], [-8.872, 3.721, 12.462], [-3.053, 3.873, 12.656], [-1.604, 0.576, 12.702], [-6.139, 4.064, 12.74], [-1.43, 2.647, 12.899], [-4.448, 2.556, 12.998], [-7.605, 2.343, 12.904], [-5.151, 0.676, 13.164], [-9.335, 6.199, 13.248], [-3.067, 5.206, 14.224], [-1.35, 3.768, 14.682], [-6.916, 2.161, 14.768], [-7.762, 4.779, 14.984], [-4.294, 2.606, 15.195], [-4.828, 6.015, 14.832], [-9.628, 5.669, 15.1], [-5.697, 4.124, 14.919], [-0.724, 0.807, 15.146], [-5.39, 0.747, 15.16], [-2.423, 1.902, 15.316], [-8.743, 2.779, 15.381], [-0.641, 1.137, 17.495], [-1.409, 3.952, 17.104], [-3.972, 3.499, 17.034], [-7.018, 1.797, 17.079], [-4.943, 6.022, 17.109], [-7.66, 5.005, 17.251], [-2.991, 5.242, 17.447], [-2.739, 1.845, 17.353], [-5.209, 0.859, 17.471], [-9.654, 5.844, 17.262], [-6.035, 3.705, 17.272], [-8.667, 2.956, 17.457], [-2.291, 2.39, 19.3], [-3.052, 5.588, 19.533], [-5.9, 4.271, 19.325], [-8.615, 3.481, 19.612], [-4.973, 1.615, 19.406], [-9.469, 6.405, 19.271], [-5.041, 6.266, 19.368], [-4.031, 3.48, 19.245], [-7.036, 2.162, 19.281], [-0.514, 1.467, 19.634], [-7.681, 5.403, 19.52], [-1.452, 4.295, 19.271], [-4.088, 3.184, 21.363], [-4.822, 6.409, 21.556], [-7.545, 5.174, 21.602], [-1.233, 4.304, 21.538], [-6.736, 2.43, 21.406], [-0.526, 1.045, 21.77], [-5.287, 0.968, 21.393], [-5.73, 4.304, 21.904], [-8.768, 2.952, 21.753], [-2.222, 2.194, 21.453], [-9.336, 6.213, 21.447], [-3.234, 5.03, 21.84]]}}], "notes_on_the_results": {"notes": ["the relaxation of cells 1, 2 and 4 stopped before it had settled, so those values aren't a fully relaxed interface's", "at this strain the contact's ideal crystal is unstable, and distorts in the cell as it does in the bulk; the interface energy is rough, since a thin film needn't distort just as that bulk does, and each 0.03 eV an atom between them is worth about 0.3 J/m², or 33% of the interface energy", "at electron barriers under 0.31 eV the Fermi level is inside r²SCAN's own conduction band, whose electrons may hold the barrier up", "the search could add or remove atoms at the chemical potentials given, as if from a reservoir, and the interface energy includes what that gained; had the two crystals been their only source, with pure elements left over, the same cells would give 1.11 J/m², or less if those elements reacted in turn", "the learned potential has this contact's own cell up to 44% from r²SCAN's, so its choice of cells is less sure", "the valence edge is the highest level on the k-mesh, without spin–orbit coupling, so the gap and the hole barrier may be a little over this method's converged values"]}, "run_times": ["structure search with the learned potential PET-MAD, 5 runs (191 to 268 atoms): 752 to 1,266 s each on 16 vCPUs (AMD EPYC).", "r²SCAN relaxation, 4 runs (203 to 268 atoms): 1,353 to 2,588 s each on 16 vCPUs (Intel Xeon).", "r²SCAN single point (268 atoms): 1,003 s on 16 vCPUs (Intel Xeon).", "r²SCAN single point, 3 runs (203 to 258 atoms): 306 to 446 s each on 16 vCPUs (Intel Xeon).", "r²SCAN single points of the bulk references in the DFT code (2 atoms): 3 s on 16 vCPUs (AMD EPYC).", "relaxation of the strained bulk contact with the learned potential PET-MAD, 4 runs (2 atoms): 13 to 16 s each on 4 vCPUs (AMD EPYC).", "relaxations of a shaken bulk supercell with the learned potential PET-MAD, 4 runs (48 to 72 atoms): 46 to 90 s each on 16 vCPUs (Intel Xeon).", "r²SCAN relaxation of a bulk supercell of the contact in the DFT code, 5 runs (48 to 72 atoms): 40 to 476 s each on 16 vCPUs (AMD EPYC, Intel Xeon).", "r²SCAN single point of a bulk supercell of the contact in the DFT code, 8 runs (48 to 72 atoms): 14 to 382 s each on 16 vCPUs (AMD EPYC, Intel Xeon)."]}